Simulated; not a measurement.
{"material": "Y in Cu at 450 K", "family": "solutes at the grain boundaries of a chip's metals", "design": {"metal": "Cu", "solute": "Y", "kelvin": 450}, "subject": "A solute's segregation to high-angle grain boundaries of a metal", "method": "The DFT code: r²SCAN with PAW at 420 eV and Gaussian smearing of 0.2 eV, extrapolated to none, with spin where the host is Ni, and a starting spin on solutes that may keep one. One solute lies in a cube of 108 atoms, or at one of three high-angle boundaries in a periodic bicrystal of 88 to 100. The learned potential PET-OMat (or PET-MAD, for O and F in Ni) picks up to four sites at each, and DFT relaxes them. The boundaries' widths, the harmonic vibrations and the thermal expansion come from such a potential. White and Coghlan's isotherm combines the sites. Each energy is corrected, from DFT's stress, for the strain that the cell would release if the grain could swell or the boundary widen. The boundary's stiffness is the potential's.", "check_against_measurements": {"summary": "Fourteen pairs, eleven in Cu or Ni and one each in Al, Pt and Nb, were compared with tracer diffusion, Auger spectra, microanalysis and boundary energies (among them Divinski and co-workers' on Ag, Bi, Ge and Ni in Cu), whose methods can differ by 0.3 eV, and by 0.9 for Fe in Cu. The change between two solutes, which was tested only in Cu and Ni, was 0.28 eV off, against 0.46 for predicting no change (in Cu alone, 0.27 against 0.34), with 17 of 18 large changes in the right direction, and our values were on average 0.2 eV too strong, and up to 0.5, or 0.7 for Co in Nb, a metal that isn't offered because one of our boundaries in it is unsound. The measured values were about 0.6 of ours, so the error grows with the strength, and none stronger than −1.1 eV was checked outside Fe. In Fe, which isn't offered, ten pairs did worse than predicting no change (0.55 against 0.35). Six more pairs, whose measurements are probably only bounds, came out 0.2 to 0.7 eV stronger than those, and nothing checks a solute in Ag, the deepest site or the added volume. The clean boundaries' energies, which the reports print, failed a check against hot metals (0.92 J/m² in Cu, against 0.63).", "properties": {"free energy of segregation to the boundaries": {"bar": "missed, with an error in a change of 0.28 eV on the fourteen pairs that we picked after seeing the measurements and before calculating, which is just at the bar and beats the 0.46 of predicting no change, and of 0.47 eV, with 12 of 18 large changes in the right direction, under the rules as first written, where predicting no change gives 0.39", "least_change_taken_as_resolved": "0.55 eV"}}, "failed": {"a clean boundary's energy": "an error in a change of 0.60 in the logarithm, against a bar of 0.30 and 0.50 for predicting no change"}}, "limits": "Three ordered boundaries stand for a polycrystal's. The sites fill independently, so solutes neither attract nor repel one another, beyond their own images 7 to 10 Å away. Whether the solute would dissolve or precipitate isn't tested. A site is set aside if the boundary rebuilds around it and stays so without the solute. In the small cell one grain can slide about 1 Å towards a solute. Such sites are kept, and their number is rough. A solute with no preference comes out near −0.05 eV, since the sites that are counted can make several monolayers. A solute with spin starts from one state in each cell, and no lower one is sought. In test cells of non-magnetic metals, of which only Cu's had a grain boundary, other starts lowered none by more than 0.13 eV, except Co in Au (0.7 eV).", "values": [{"property": "volume that one dissolved atom adds", "value": 16.639, "unit": "Å³"}, {"property": "free energy of segregation to the boundaries", "value": -1.475, "unit": "eV"}, {"property": "segregation energy at the deepest site that was calculated", "value": -1.65, "unit": "eV"}], "free_energy_of_segregation_eV_by_kelvin": {"400": -1.492, "500": -1.458, "600": -1.428, "700": -1.403, "800": -1.383, "900": -1.367}, "report": "Cu is fcc here, with a = 3.577 Å and a bulk modulus of 163 GPa.\nIn the grain, Y (in place of one Cu, 12 neighbours at 2.68 Å and the next at 3.56) changes the volume by +16.64 Å³, or +145% of one Cu atom's. The learned potential PET-OMat relaxed that cell, and r²SCAN relaxed it further.\nThe energy to move one Y from the grain to each site, without vibrations, so that a negative one attracts it. The learned potential PET-OMat picked and first relaxed these sites, and r²SCAN in the DFT code relaxed them further wherever its forces asked for that. A site's number names a place in that clean boundary, and is the same for every solute in this metal. Its count can take in other sites that are nearly alike.\n  Σ5(210) tilt, clean 1.04 J/m² at 0 K:\n    -1.65 eV, counted as 14.0 sites/nm² (in place of one Cu, 0.6 Å from site 2, 15 neighbours at 2.66–3.10 Å and the next at 3.60)\n    -1.61 eV, counted as 7.0 sites/nm² (in place of one Cu, 0.0 Å from site 3, 12 neighbours at 2.77–2.83 Å and the next at 3.44)\n    -1.10 eV, counted as 7.0 sites/nm² (in place of one Cu, with the grains slid, 13 neighbours at 2.65–2.96 Å and the next at 3.57)\n    Sites set aside, since the metal stayed rebuilt in the potential once the solute was gone: 3.\n  Σ9(221) tilt, clean 0.86 J/m² at 0 K:\n    -1.27 eV, counted as 5.2 sites/nm² (in place of one Cu, 0.6 Å from site 3, with like sites only 2.53 Å apart, 17 neighbours at 2.57–3.42 Å and the next at 3.83)\n    -1.20 eV, counted as 5.2 sites/nm² (in place of one Cu, 0.5 Å from site 4, with like sites only 2.53 Å apart, 17 neighbours at 2.57–3.42 Å and the next at 3.82)\n    -0.75 eV, counted as 5.2 sites/nm² (in place of one Cu, 0.4 Å from site 6, with like sites only 2.53 Å apart, 13 neighbours at 2.62–3.01 Å and the next at 3.60)\n    Sites set aside, since the metal stayed rebuilt in the potential once the solute was gone: 3.\n  Σ5(100) twist, clean 0.87 J/m² at 0 K:\n    -1.34 eV, counted as 6.3 sites/nm² (in place of one Cu, 0.2 Å from site 4, 12 neighbours at 2.76–2.82 Å and the next at 3.39)\n    -1.34 eV, counted as 6.3 sites/nm² (in place of one Cu, 0.0 Å from site 2, 12 neighbours at 2.75–2.84 Å and the next at 3.38)\n    -1.33 eV, counted as 25.0 sites/nm² (in place of one Cu, 0.6 Å from site 3, with like sites only 2.49 Å apart, 13 neighbours at 2.65–3.11 Å and the next at 3.44)\n    Sites set aside, since the metal stayed rebuilt in the potential once the solute was gone: 1.\nTo the three boundaries together, at 450 K and a quarter of a monolayer, the free energy of segregation is -1.47 eV. It would be -1.57 without the vibrations and thermal expansion, which are the learned potential's, on the structures that it relaxed.", "cells": [{"cell": "clean grain", "dft_version": "0.2.0", "k_mesh": [6, 6, 6], "energy_eV": -716173.368090774, "stress_GPa": [[-0.0239, 0.0, -0.0], [0.0, -0.0239, -0.0], [-0.0, -0.0, -0.0239]], "total_site_moment_bohr_magnetons": 0.0, "start_made_by": "the ideal lattice", "start_angstrom": {"symbols": ["Cu", "Cu", "Cu", "Cu", "Cu", "Cu", "Cu", "Cu", "Cu", "Cu", "Cu", "Cu", "Cu", "Cu", "Cu", "Cu", "Cu", "Cu", "Cu", "Cu", "Cu", "Cu", "Cu", "Cu", "Cu", "Cu", "Cu", "Cu", "Cu", "Cu", "Cu", "Cu", "Cu", "Cu", "Cu", "Cu", "Cu", "Cu", "Cu", "Cu", "Cu", "Cu", "Cu", "Cu", "Cu", "Cu", "Cu", "Cu", "Cu", "Cu", "Cu", "Cu", "Cu", "Cu", "Cu", "Cu", "Cu", "Cu", "Cu", "Cu", "Cu", "Cu", "Cu", "Cu", "Cu", "Cu", "Cu", "Cu", "Cu", "Cu", "Cu", "Cu", "Cu", "Cu", "Cu", "Cu", "Cu", "Cu", "Cu", "Cu", "Cu", "Cu", "Cu", "Cu", "Cu", "Cu", "Cu", "Cu", "Cu", "Cu", "Cu", "Cu", "Cu", "Cu", "Cu", "Cu", "Cu", "Cu", "Cu", "Cu", "Cu", "Cu", "Cu", "Cu", "Cu", "Cu", "Cu", "Cu"], "cell": [[10.7304, 0.0, 0.0], [0.0, 10.7304, 0.0], [0.0, 0.0, 10.7304]], "positions": [[0.0, 0.0, 0.0], [0.0, 1.7884, 1.7884], [1.7884, 0.0, 1.7884], [1.7884, 1.7884, 0.0], [0.0, 0.0, 3.5768], [0.0, 1.7884, 5.3652], [1.7884, 0.0, 5.3652], [1.7884, 1.7884, 3.5768], [0.0, 0.0, 7.1536], [0.0, 1.7884, 8.942], [1.7884, 0.0, 8.942], [1.7884, 1.7884, 7.1536], [0.0, 3.5768, 0.0], [0.0, 5.3652, 1.7884], [1.7884, 3.5768, 1.7884], [1.7884, 5.3652, 0.0], [0.0, 3.5768, 3.5768], [0.0, 5.3652, 5.3652], [1.7884, 3.5768, 5.3652], [1.7884, 5.3652, 3.5768], [0.0, 3.5768, 7.1536], [0.0, 5.3652, 8.942], [1.7884, 3.5768, 8.942], [1.7884, 5.3652, 7.1536], [0.0, 7.1536, 0.0], [0.0, 8.942, 1.7884], [1.7884, 7.1536, 1.7884], [1.7884, 8.942, 0.0], [0.0, 7.1536, 3.5768], [0.0, 8.942, 5.3652], [1.7884, 7.1536, 5.3652], [1.7884, 8.942, 3.5768], [0.0, 7.1536, 7.1536], [0.0, 8.942, 8.942], [1.7884, 7.1536, 8.942], [1.7884, 8.942, 7.1536], [3.5768, 0.0, 0.0], [3.5768, 1.7884, 1.7884], [5.3652, 0.0, 1.7884], [5.3652, 1.7884, 0.0], [3.5768, 0.0, 3.5768], [3.5768, 1.7884, 5.3652], [5.3652, 0.0, 5.3652], [5.3652, 1.7884, 3.5768], [3.5768, 0.0, 7.1536], [3.5768, 1.7884, 8.942], [5.3652, 0.0, 8.942], [5.3652, 1.7884, 7.1536], [3.5768, 3.5768, 0.0], [3.5768, 5.3652, 1.7884], [5.3652, 3.5768, 1.7884], [5.3652, 5.3652, 0.0], [3.5768, 3.5768, 3.5768], [3.5768, 5.3652, 5.3652], [5.3652, 3.5768, 5.3652], [5.3652, 5.3652, 3.5768], [3.5768, 3.5768, 7.1536], [3.5768, 5.3652, 8.942], [5.3652, 3.5768, 8.942], [5.3652, 5.3652, 7.1536], [3.5768, 7.1536, 0.0], [3.5768, 8.942, 1.7884], [5.3652, 7.1536, 1.7884], [5.3652, 8.942, 0.0], [3.5768, 7.1536, 3.5768], [3.5768, 8.942, 5.3652], [5.3652, 7.1536, 5.3652], [5.3652, 8.942, 3.5768], [3.5768, 7.1536, 7.1536], [3.5768, 8.942, 8.942], [5.3652, 7.1536, 8.942], [5.3652, 8.942, 7.1536], [7.1536, 0.0, 0.0], [7.1536, 1.7884, 1.7884], [8.942, 0.0, 1.7884], [8.942, 1.7884, 0.0], [7.1536, 0.0, 3.5768], [7.1536, 1.7884, 5.3652], [8.942, 0.0, 5.3652], [8.942, 1.7884, 3.5768], [7.1536, 0.0, 7.1536], [7.1536, 1.7884, 8.942], [8.942, 0.0, 8.942], [8.942, 1.7884, 7.1536], [7.1536, 3.5768, 0.0], [7.1536, 5.3652, 1.7884], [8.942, 3.5768, 1.7884], [8.942, 5.3652, 0.0], [7.1536, 3.5768, 3.5768], [7.1536, 5.3652, 5.3652], [8.942, 3.5768, 5.3652], [8.942, 5.3652, 3.5768], [7.1536, 3.5768, 7.1536], [7.1536, 5.3652, 8.942], [8.942, 3.5768, 8.942], [8.942, 5.3652, 7.1536], [7.1536, 7.1536, 0.0], [7.1536, 8.942, 1.7884], [8.942, 7.1536, 1.7884], [8.942, 8.942, 0.0], [7.1536, 7.1536, 3.5768], [7.1536, 8.942, 5.3652], [8.942, 7.1536, 5.3652], [8.942, 8.942, 3.5768], [7.1536, 7.1536, 7.1536], [7.1536, 8.942, 8.942], [8.942, 7.1536, 8.942], [8.942, 8.942, 7.1536]]}, "relaxed_by_dft_angstrom": {"symbols": ["Cu", "Cu", "Cu", "Cu", "Cu", "Cu", "Cu", "Cu", "Cu", "Cu", "Cu", "Cu", "Cu", "Cu", "Cu", "Cu", "Cu", "Cu", "Cu", "Cu", "Cu", "Cu", "Cu", "Cu", "Cu", "Cu", "Cu", "Cu", "Cu", "Cu", "Cu", "Cu", "Cu", "Cu", "Cu", "Cu", "Cu", "Cu", "Cu", "Cu", "Cu", "Cu", "Cu", "Cu", "Cu", "Cu", "Cu", "Cu", "Cu", "Cu", "Cu", "Cu", "Cu", "Cu", "Cu", "Cu", "Cu", "Cu", "Cu", "Cu", "Cu", "Cu", "Cu", "Cu", "Cu", "Cu", "Cu", "Cu", "Cu", "Cu", "Cu", "Cu", "Cu", "Cu", "Cu", "Cu", "Cu", "Cu", "Cu", "Cu", "Cu", "Cu", "Cu", "Cu", "Cu", "Cu", "Cu", "Cu", "Cu", "Cu", "Cu", "Cu", "Cu", "Cu", "Cu", "Cu", "Cu", "Cu", "Cu", "Cu", "Cu", "Cu", "Cu", "Cu", "Cu", "Cu", "Cu", "Cu"], "cell": [[10.7304, 0.0, 0.0], [0.0, 10.7304, 0.0], [0.0, 0.0, 10.7304]], "positions": [[-0.0, -0.0, -0.0], [-0.0, 1.7884, 1.7884], [1.7884, -0.0, 1.7884], [1.7884, 1.7884, -0.0], [-0.0, -0.0, 3.5768], [-0.0, 1.7884, 5.3652], [1.7884, -0.0, 5.3652], [1.7884, 1.7884, 3.5768], [-0.0, -0.0, 7.1536], [-0.0, 1.7884, 8.942], [1.7884, -0.0, 8.942], [1.7884, 1.7884, 7.1536], [-0.0, 3.5768, -0.0], [-0.0, 5.3652, 1.7884], [1.7884, 3.5768, 1.7884], [1.7884, 5.3652, -0.0], [-0.0, 3.5768, 3.5768], [-0.0, 5.3652, 5.3652], [1.7884, 3.5768, 5.3652], [1.7884, 5.3652, 3.5768], [-0.0, 3.5768, 7.1536], [-0.0, 5.3652, 8.942], [1.7884, 3.5768, 8.942], [1.7884, 5.3652, 7.1536], [-0.0, 7.1536, -0.0], [-0.0, 8.942, 1.7884], [1.7884, 7.1536, 1.7884], [1.7884, 8.942, -0.0], [-0.0, 7.1536, 3.5768], [-0.0, 8.942, 5.3652], [1.7884, 7.1536, 5.3652], [1.7884, 8.942, 3.5768], [-0.0, 7.1536, 7.1536], [-0.0, 8.942, 8.942], [1.7884, 7.1536, 8.942], [1.7884, 8.942, 7.1536], [3.5768, -0.0, -0.0], [3.5768, 1.7884, 1.7884], [5.3652, -0.0, 1.7884], [5.3652, 1.7884, -0.0], [3.5768, -0.0, 3.5768], [3.5768, 1.7884, 5.3652], [5.3652, -0.0, 5.3652], [5.3652, 1.7884, 3.5768], [3.5768, -0.0, 7.1536], [3.5768, 1.7884, 8.942], [5.3652, -0.0, 8.942], [5.3652, 1.7884, 7.1536], [3.5768, 3.5768, -0.0], [3.5768, 5.3652, 1.7884], [5.3652, 3.5768, 1.7884], [5.3652, 5.3652, -0.0], [3.5768, 3.5768, 3.5768], [3.5768, 5.3652, 5.3652], [5.3652, 3.5768, 5.3652], [5.3652, 5.3652, 3.5768], [3.5768, 3.5768, 7.1536], [3.5768, 5.3652, 8.942], [5.3652, 3.5768, 8.942], [5.3652, 5.3652, 7.1536], [3.5768, 7.1536, -0.0], [3.5768, 8.942, 1.7884], [5.3652, 7.1536, 1.7884], [5.3652, 8.942, -0.0], [3.5768, 7.1536, 3.5768], [3.5768, 8.942, 5.3652], [5.3652, 7.1536, 5.3652], [5.3652, 8.942, 3.5768], [3.5768, 7.1536, 7.1536], [3.5768, 8.942, 8.942], [5.3652, 7.1536, 8.942], [5.3652, 8.942, 7.1536], [7.1536, -0.0, -0.0], [7.1536, 1.7884, 1.7884], [8.942, -0.0, 1.7884], [8.942, 1.7884, -0.0], [7.1536, -0.0, 3.5768], [7.1536, 1.7884, 5.3652], [8.942, -0.0, 5.3652], [8.942, 1.7884, 3.5768], [7.1536, -0.0, 7.1536], [7.1536, 1.7884, 8.942], [8.942, -0.0, 8.942], [8.942, 1.7884, 7.1536], [7.1536, 3.5768, -0.0], [7.1536, 5.3652, 1.7884], [8.942, 3.5768, 1.7884], [8.942, 5.3652, -0.0], [7.1536, 3.5768, 3.5768], [7.1536, 5.3652, 5.3652], [8.942, 3.5768, 5.3652], [8.942, 5.3652, 3.5768], [7.1536, 3.5768, 7.1536], [7.1536, 5.3652, 8.942], [8.942, 3.5768, 8.942], [8.942, 5.3652, 7.1536], [7.1536, 7.1536, -0.0], [7.1536, 8.942, 1.7884], [8.942, 7.1536, 1.7884], [8.942, 8.942, -0.0], [7.1536, 7.1536, 3.5768], [7.1536, 8.942, 5.3652], [8.942, 7.1536, 5.3652], [8.942, 8.942, 3.5768], [7.1536, 7.1536, 7.1536], [7.1536, 8.942, 8.942], [8.942, 7.1536, 8.942], [8.942, 8.942, 7.1536]]}}, {"cell": "grain with one Y", "site": "in place of one Cu, 12 neighbours at 2.68 Å and the next at 3.56", "energy_from_the_grain_eV": 0.0, "k_mesh": [6, 6, 6], "energy_eV": -713400.9936697686, "stress_GPa": [[-2.2217, -0.0, 0.0], [-0.0, -2.2217, -0.0], [0.0, -0.0, -2.2217]], "total_site_moment_bohr_magnetons": 0.0, "start_made_by": "relaxation in the learned potential PET-OMat", "start_angstrom": {"symbols": ["Y", "Cu", "Cu", "Cu", "Cu", "Cu", "Cu", "Cu", "Cu", "Cu", "Cu", "Cu", "Cu", "Cu", "Cu", "Cu", "Cu", "Cu", "Cu", "Cu", "Cu", "Cu", "Cu", "Cu", "Cu", "Cu", "Cu", "Cu", "Cu", "Cu", "Cu", "Cu", "Cu", "Cu", "Cu", "Cu", "Cu", "Cu", "Cu", "Cu", "Cu", "Cu", "Cu", "Cu", "Cu", "Cu", "Cu", "Cu", "Cu", "Cu", "Cu", "Cu", "Cu", "Cu", "Cu", "Cu", "Cu", "Cu", "Cu", "Cu", "Cu", "Cu", "Cu", "Cu", "Cu", "Cu", "Cu", "Cu", "Cu", "Cu", "Cu", "Cu", "Cu", "Cu", "Cu", "Cu", "Cu", "Cu", "Cu", "Cu", "Cu", "Cu", "Cu", "Cu", "Cu", "Cu", "Cu", "Cu", "Cu", "Cu", "Cu", "Cu", "Cu", "Cu", "Cu", "Cu", "Cu", "Cu", "Cu", "Cu", "Cu", "Cu", "Cu", "Cu", "Cu", "Cu", "Cu", "Cu"], "cell": [[10.7304, 0.0, 0.0], [0.0, 10.7304, 0.0], [0.0, 0.0, 10.7304]], "positions": [[0.001142, 0.002503, 0.005775], [0.001142, 1.891452, 1.894724], [1.890091, 0.002503, 1.894724], [1.890091, 1.891452, 0.005775], [0.001142, 0.002503, 3.563277], [0.001142, 1.788466, 5.370975], [1.787104, 0.002503, 5.370975], [1.805649, 1.807011, 3.606865], [0.001142, 0.002503, 7.178673], [0.001142, 1.891452, 8.847226], [1.890091, 0.002503, 8.847226], [1.805649, 1.807011, 7.135085], [0.001142, 3.560005, 0.005775], [0.001142, 5.367703, 1.791738], [1.805649, 3.603594, 1.810282], [1.787104, 5.367703, 0.005775], [0.001142, 3.620953, 3.624224], [0.001142, 5.367703, 5.370975], [1.799982, 3.587345, 5.370975], [1.799982, 5.367703, 3.590617], [0.001142, 3.620953, 7.117726], [0.001142, 5.367703, 8.950212], [1.805649, 3.603594, 8.931668], [1.799982, 5.367703, 7.151333], [0.001142, 7.175401, 0.005775], [0.001142, 8.843954, 1.894724], [1.805649, 7.131813, 1.810282], [1.890091, 8.843954, 0.005775], [0.001142, 7.114454, 3.624224], [0.001142, 8.94694, 5.370975], [1.799982, 7.148062, 5.370975], [1.805649, 8.928396, 3.606865], [0.001142, 7.114454, 7.117726], [0.001142, 8.843954, 8.847226], [1.805649, 7.131813, 8.931668], [1.805649, 8.928396, 7.135085], [3.558643, 0.002503, 0.005775], [3.602232, 1.807011, 1.810282], [5.366342, 0.002503, 1.791738], [5.366342, 1.788466, 0.005775], [3.619591, 0.002503, 3.624224], [3.585983, 1.801343, 5.370975], [5.366342, 0.002503, 5.370975], [5.366342, 1.801343, 3.590617], [3.619591, 0.002503, 7.117726], [3.602232, 1.807011, 8.931668], [5.366342, 0.002503, 8.950212], [5.366342, 1.801343, 7.151333], [3.619591, 3.620953, 0.005775], [3.585983, 5.367703, 1.804615], [5.366342, 3.587345, 1.804615], [5.366342, 5.367703, 0.005775], [3.586172, 3.587534, 3.590806], [3.584993, 5.367703, 5.370975], [5.366342, 3.586355, 5.370975], [5.366342, 5.367703, 3.589627], [3.586172, 3.587534, 7.151144], [3.585983, 5.367703, 8.937335], [5.366342, 3.587345, 8.937335], [5.366342, 5.367703, 7.152323], [3.619591, 7.114454, 0.005775], [3.602232, 8.928396, 1.810282], [5.366342, 7.148062, 1.804615], [5.366342, 8.94694, 0.005775], [3.586172, 7.147873, 3.590806], [3.585983, 8.934063, 5.370975], [5.366342, 7.149052, 5.370975], [5.366342, 8.934063, 3.590617], [3.586172, 7.147873, 7.151144], [3.602232, 8.928396, 8.931668], [5.366342, 7.148062, 8.937335], [5.366342, 8.934063, 7.151333], [7.17404, 0.002503, 0.005775], [7.130451, 1.807011, 1.810282], [8.842592, 0.002503, 1.894724], [8.842592, 1.891452, 0.005775], [7.113092, 0.002503, 3.624224], [7.1467, 1.801343, 5.370975], [8.945579, 0.002503, 5.370975], [8.927034, 1.807011, 3.606865], [7.113092, 0.002503, 7.117726], [7.130451, 1.807011, 8.931668], [8.842592, 0.002503, 8.847226], [8.927034, 1.807011, 7.135085], [7.113092, 3.620953, 0.005775], [7.1467, 5.367703, 1.804615], [8.927034, 3.603594, 1.810282], [8.945579, 5.367703, 0.005775], [7.146511, 3.587534, 3.590806], [7.14769, 5.367703, 5.370975], [8.932701, 3.587345, 5.370975], [8.932701, 5.367703, 3.590617], [7.146511, 3.587534, 7.151144], [7.1467, 5.367703, 8.937335], [8.927034, 3.603594, 8.931668], [8.932701, 5.367703, 7.151333], [7.113092, 7.114454, 0.005775], [7.130451, 8.928396, 1.810282], [8.927034, 7.131813, 1.810282], [8.842592, 8.843954, 0.005775], [7.146511, 7.147873, 3.590806], [7.1467, 8.934063, 5.370975], [8.932701, 7.148062, 5.370975], [8.927034, 8.928396, 3.606865], [7.146511, 7.147873, 7.151144], [7.130451, 8.928396, 8.931668], [8.927034, 7.131813, 8.931668], [8.927034, 8.928396, 7.135085]]}, "relaxed_by_dft_angstrom": {"symbols": ["Y", "Cu", "Cu", "Cu", "Cu", "Cu", "Cu", "Cu", "Cu", "Cu", "Cu", "Cu", "Cu", "Cu", "Cu", "Cu", "Cu", "Cu", "Cu", "Cu", "Cu", "Cu", "Cu", "Cu", "Cu", "Cu", "Cu", "Cu", "Cu", "Cu", "Cu", "Cu", "Cu", "Cu", "Cu", "Cu", "Cu", "Cu", "Cu", "Cu", "Cu", "Cu", "Cu", "Cu", "Cu", "Cu", "Cu", "Cu", "Cu", "Cu", "Cu", "Cu", "Cu", "Cu", "Cu", "Cu", "Cu", "Cu", "Cu", "Cu", "Cu", "Cu", "Cu", "Cu", "Cu", "Cu", "Cu", "Cu", "Cu", "Cu", "Cu", "Cu", "Cu", "Cu", "Cu", "Cu", "Cu", "Cu", "Cu", "Cu", "Cu", "Cu", "Cu", "Cu", "Cu", "Cu", "Cu", "Cu", "Cu", "Cu", "Cu", "Cu", "Cu", "Cu", "Cu", "Cu", "Cu", "Cu", "Cu", "Cu", "Cu", "Cu", "Cu", "Cu", "Cu", "Cu", "Cu", "Cu"], "cell": [[10.7304, 0.0, 0.0], [0.0, 10.7304, 0.0], [0.0, 0.0, 10.7304]], "positions": [[0.001142, 0.002503, 0.005775], [0.001142, 1.898908, 1.902179], [1.897546, 0.002503, 1.902179], [1.897546, 1.898908, 0.005775], [0.001142, 0.002503, 3.562582], [0.001142, 1.787905, 5.370975], [1.786543, 0.002503, 5.370975], [1.806973, 1.808334, 3.608641], [0.001142, 0.002503, 7.179368], [0.001142, 1.898908, 8.839771], [1.897546, 0.002503, 8.839771], [1.806973, 1.808334, 7.133309], [0.001142, 3.55931, 0.005775], [0.001142, 5.367703, 1.791176], [1.806973, 3.605369, 1.811606], [1.786543, 5.367703, 0.005775], [0.001142, 3.622796, 3.626067], [0.001142, 5.367703, 5.370975], [1.800551, 3.588613, 5.370975], [1.800551, 5.367703, 3.591885], [0.001142, 3.622796, 7.115883], [0.001142, 5.367703, 8.950774], [1.806973, 3.605369, 8.930344], [1.800551, 5.367703, 7.150065], [0.001142, 7.176096, 0.005775], [0.001142, 8.836499, 1.902179], [1.806973, 7.130038, 1.811606], [1.897546, 8.836499, 0.005775], [0.001142, 7.112611, 3.626067], [0.001142, 8.947502, 5.370975], [1.800551, 7.146794, 5.370975], [1.806973, 8.927072, 3.608641], [0.001142, 7.112611, 7.115883], [0.001142, 8.836499, 8.839771], [1.806973, 7.130038, 8.930344], [1.806973, 8.927072, 7.133309], [3.557949, 0.002503, 0.005775], [3.604007, 1.808334, 1.811606], [5.366342, 0.002503, 1.791176], [5.366342, 1.787905, 0.005775], [3.621434, 0.002503, 3.626067], [3.587251, 1.801913, 5.370975], [5.366342, 0.002503, 5.370975], [5.366342, 1.801913, 3.591885], [3.621434, 0.002503, 7.115883], [3.604007, 1.808334, 8.930344], [5.366342, 0.002503, 8.950774], [5.366342, 1.801913, 7.150065], [3.621434, 3.622796, 0.005775], [3.587251, 5.367703, 1.805184], [5.366342, 3.588613, 1.805184], [5.366342, 5.367703, 0.005775], [3.586791, 3.588153, 3.591424], [3.585866, 5.367703, 5.370975], [5.366342, 3.587227, 5.370975], [5.366342, 5.367703, 3.590499], [3.586791, 3.588153, 7.150526], [3.587251, 5.367703, 8.936766], [5.366342, 3.588613, 8.936766], [5.366342, 5.367703, 7.151451], [3.621434, 7.112611, 0.005775], [3.604007, 8.927072, 1.811606], [5.366342, 7.146794, 1.805184], [5.366342, 8.947502, 0.005775], [3.586791, 7.147254, 3.591424], [3.587251, 8.933494, 5.370975], [5.366342, 7.148179, 5.370975], [5.366342, 8.933494, 3.591885], [3.586791, 7.147254, 7.150526], [3.604007, 8.927072, 8.930344], [5.366342, 7.146794, 8.936766], [5.366342, 8.933494, 7.150065], [7.174735, 0.002503, 0.005775], [7.128676, 1.808334, 1.811606], [8.835137, 0.002503, 1.902179], [8.835137, 1.898908, 0.005775], [7.111249, 0.002503, 3.626067], [7.145432, 1.801913, 5.370975], [8.94614, 0.002503, 5.370975], [8.925711, 1.808334, 3.608641], [7.111249, 0.002503, 7.115883], [7.128676, 1.808334, 8.930344], [8.835137, 0.002503, 8.839771], [8.925711, 1.808334, 7.133309], [7.111249, 3.622796, 0.005775], [7.145432, 5.367703, 1.805184], [8.925711, 3.605369, 1.811606], [8.94614, 5.367703, 0.005775], [7.145892, 3.588153, 3.591424], [7.146817, 5.367703, 5.370975], [8.932132, 3.588613, 5.370975], [8.932132, 5.367703, 3.591885], [7.145892, 3.588153, 7.150526], [7.145432, 5.367703, 8.936766], [8.925711, 3.605369, 8.930344], [8.932132, 5.367703, 7.150065], [7.111249, 7.112611, 0.005775], [7.128676, 8.927072, 1.811606], [8.925711, 7.130038, 1.811606], [8.835137, 8.836499, 0.005775], [7.145892, 7.147254, 3.591424], [7.145432, 8.933494, 5.370975], [8.932132, 7.146794, 5.370975], [8.925711, 8.927072, 3.608641], [7.145892, 7.147254, 7.150526], [7.128676, 8.927072, 8.930344], [8.925711, 7.130038, 8.930344], [8.925711, 8.927072, 7.133309]]}}, {"cell": "clean Σ5(210) tilt boundary", "dft_version": "0.2.0", "k_mesh": [5, 4, 2], "energy_eV": -583541.2245810655, "stress_GPa": [[1.6863, 0.0022, -0.0422], [0.0022, 2.2322, -0.0148], [-0.0422, -0.0148, 0.4077]], "total_site_moment_bohr_magnetons": 0.0, "start_made_by": "relaxation in the learned potential PET-OMat", "start_angstrom": {"symbols": ["Cu", "Cu", "Cu", "Cu", "Cu", "Cu", "Cu", "Cu", "Cu", "Cu", "Cu", "Cu", "Cu", "Cu", "Cu", "Cu", "Cu", "Cu", "Cu", "Cu", "Cu", "Cu", "Cu", "Cu", "Cu", "Cu", "Cu", "Cu", "Cu", "Cu", "Cu", "Cu", "Cu", "Cu", "Cu", "Cu", "Cu", "Cu", "Cu", "Cu", "Cu", "Cu", "Cu", "Cu", "Cu", "Cu", "Cu", "Cu", "Cu", "Cu", "Cu", "Cu", "Cu", "Cu", "Cu", "Cu", "Cu", "Cu", "Cu", "Cu", "Cu", "Cu", "Cu", "Cu", "Cu", "Cu", "Cu", "Cu", "Cu", "Cu", "Cu", "Cu", "Cu", "Cu", "Cu", "Cu", "Cu", "Cu", "Cu", "Cu", "Cu", "Cu", "Cu", "Cu", "Cu", "Cu", "Cu", "Cu"], "cell": [[7.1536, 0.0, 0.0], [0.0, 7.997968, -0.0], [1.758593, 0.866447, 18.300013]], "positions": [[3.562939, 0.94351, 14.136372], [5.345896, 2.512504, 15.267033], [3.558247, 4.099285, 15.811182], [3.557075, 1.659672, 16.693875], [5.344671, 3.305756, 17.542357], [7.162472, 0.019972, 0.011272], [1.796867, 1.599619, 0.7802], [3.584463, 3.245703, 1.628682], [3.583291, 0.806091, 2.511375], [1.795642, 2.392871, 3.055524], [1.790199, 7.960849, 4.186185], [5.35631, 2.478692, 12.999108], [3.5673, 4.066663, 12.468196], [3.568505, 1.630725, 11.571535], [5.35801, 3.269943, 10.727348], [1.781552, 0.850951, 9.980081], [3.570769, 2.452688, 9.161279], [5.359986, 4.054424, 8.342476], [1.783528, 1.635432, 7.595209], [3.573033, 3.27465, 6.751022], [3.574239, 0.838712, 5.854361], [1.785228, 2.426683, 5.32345], [5.351339, 4.942494, 14.136372], [7.134296, 6.511488, 15.267033], [5.346647, 8.098268, 15.811182], [5.345475, 5.658656, 16.693875], [7.133071, 7.30474, 17.542357], [1.797272, 4.018956, 0.011272], [3.585267, 5.598603, 0.7802], [5.372863, 7.244687, 1.628682], [5.371691, 4.805074, 2.511375], [3.584042, 6.391855, 3.055524], [3.578599, 3.961865, 4.186185], [7.14471, 6.477676, 12.999108], [5.3557, 8.065647, 12.468196], [5.356905, 5.629709, 11.571535], [7.14641, 7.268927, 10.727348], [3.569952, 4.849935, 9.980081], [5.359169, 6.451671, 9.161279], [7.148386, 8.053408, 8.342476], [3.571928, 5.634416, 7.595209], [5.361433, 7.273634, 6.751022], [5.362639, 4.837696, 5.854361], [3.573628, 6.425667, 5.32345], [7.139739, 0.94351, 14.136372], [1.769096, 2.512504, 15.267033], [7.135047, 4.099285, 15.811182], [7.133875, 1.659672, 16.693875], [1.767871, 3.305756, 17.542357], [3.585672, 0.019972, 0.011272], [5.373667, 1.599619, 0.7802], [7.161263, 3.245703, 1.628682], [7.160091, 0.806091, 2.511375], [5.372442, 2.392871, 3.055524], [5.366999, 7.960849, 4.186185], [1.77951, 2.478692, 12.999108], [7.1441, 4.066663, 12.468196], [7.145305, 1.630725, 11.571535], [1.78121, 3.269943, 10.727348], [5.358352, 0.850951, 9.980081], [7.147569, 2.452688, 9.161279], [1.783186, 4.054424, 8.342476], [5.360328, 1.635432, 7.595209], [7.149833, 3.27465, 6.751022], [7.151039, 0.838712, 5.854361], [5.362028, 2.426683, 5.32345], [1.774539, 4.942494, 14.136372], [3.557496, 6.511488, 15.267033], [1.769847, 8.098268, 15.811182], [1.768675, 5.658656, 16.693875], [3.556271, 7.30474, 17.542357], [5.374072, 4.018956, 0.011272], [7.162067, 5.598603, 0.7802], [1.796063, 7.244687, 1.628682], [1.794891, 4.805074, 2.511375], [7.160842, 6.391855, 3.055524], [7.155399, 3.961865, 4.186185], [3.56791, 6.477676, 12.999108], [1.7789, 8.065647, 12.468196], [1.780105, 5.629709, 11.571535], [3.56961, 7.268927, 10.727348], [7.146752, 4.849935, 9.980081], [1.782369, 6.451671, 9.161279], [3.571586, 8.053408, 8.342476], [7.148728, 5.634416, 7.595209], [1.784633, 7.273634, 6.751022], [1.785839, 4.837696, 5.854361], [7.150428, 6.425667, 5.32345]]}, "relaxed_by_dft_angstrom": {"symbols": ["Cu", "Cu", "Cu", "Cu", "Cu", "Cu", "Cu", "Cu", "Cu", "Cu", "Cu", "Cu", "Cu", "Cu", "Cu", "Cu", "Cu", "Cu", "Cu", "Cu", "Cu", "Cu", "Cu", "Cu", "Cu", "Cu", "Cu", "Cu", "Cu", "Cu", "Cu", "Cu", "Cu", "Cu", "Cu", "Cu", "Cu", "Cu", "Cu", "Cu", "Cu", "Cu", "Cu", "Cu", "Cu", "Cu", "Cu", "Cu", "Cu", "Cu", "Cu", "Cu", "Cu", "Cu", "Cu", "Cu", "Cu", "Cu", "Cu", "Cu", "Cu", "Cu", "Cu", "Cu", "Cu", "Cu", "Cu", "Cu", "Cu", "Cu", "Cu", "Cu", "Cu", "Cu", "Cu", "Cu", "Cu", "Cu", "Cu", "Cu", "Cu", "Cu", "Cu", "Cu", "Cu", "Cu", "Cu", "Cu"], "cell": [[7.1536, 0.0, 0.0], [0.0, 7.997968, 0.0], [1.758593, 0.866447, 18.300013]], "positions": [[3.562939, 0.94351, 14.136372], [5.345896, 2.512504, 15.267033], [3.558247, 4.099284, 15.811182], [3.557075, 1.659672, 16.693875], [5.344671, 3.305756, 17.542357], [7.162473, 0.019972, 0.011272], [1.796867, 1.599619, 0.7802], [3.584463, 3.245703, 1.628682], [3.583291, 0.806091, 2.511375], [1.795642, 2.392871, 3.055524], [1.790199, 7.960849, 4.186185], [5.35631, 2.478692, 12.999108], [3.5673, 4.066663, 12.468196], [3.568505, 1.630725, 11.571535], [5.35801, 3.269943, 10.727348], [1.781552, 0.850951, 9.980081], [3.570769, 2.452687, 9.161279], [5.359986, 4.054424, 8.342476], [1.783528, 1.635432, 7.595209], [3.573033, 3.27465, 6.751022], [3.574239, 0.838712, 5.854361], [1.785228, 2.426683, 5.32345], [5.351339, 4.942494, 14.136372], [7.134296, 6.511488, 15.267033], [5.346647, 8.098268, 15.811182], [5.345475, 5.658656, 16.693875], [7.133071, 7.30474, 17.542357], [1.797273, 4.018956, 0.011272], [3.585267, 5.598603, 0.7802], [5.372863, 7.244687, 1.628682], [5.371691, 4.805075, 2.511375], [3.584042, 6.391855, 3.055524], [3.578599, 3.961865, 4.186185], [7.14471, 6.477676, 12.999108], [5.3557, 8.065647, 12.468196], [5.356905, 5.629709, 11.571535], [7.14641, 7.268927, 10.727348], [3.569952, 4.849935, 9.980081], [5.359169, 6.451672, 9.161279], [7.148386, 8.053408, 8.342476], [3.571928, 5.634416, 7.595209], [5.361433, 7.273634, 6.751022], [5.362639, 4.837696, 5.854361], [3.573628, 6.425667, 5.32345], [7.139739, 0.94351, 14.136372], [1.769096, 2.512504, 15.267033], [7.135047, 4.099284, 15.811182], [7.133875, 1.659672, 16.693875], [1.767871, 3.305756, 17.542357], [3.585673, 0.019972, 0.011272], [5.373667, 1.599619, 0.7802], [7.161263, 3.245703, 1.628682], [7.160091, 0.806091, 2.511375], [5.372442, 2.392871, 3.055524], [5.366999, 7.960849, 4.186185], [1.77951, 2.478692, 12.999108], [7.1441, 4.066663, 12.468196], [7.145305, 1.630725, 11.571535], [1.78121, 3.269943, 10.727348], [5.358352, 0.850951, 9.980081], [7.147569, 2.452687, 9.161279], [1.783186, 4.054424, 8.342476], [5.360328, 1.635432, 7.595209], [7.149833, 3.27465, 6.751022], [7.151039, 0.838712, 5.854361], [5.362028, 2.426683, 5.32345], [1.774539, 4.942494, 14.136372], [3.557496, 6.511488, 15.267033], [1.769847, 8.098268, 15.811182], [1.768675, 5.658656, 16.693875], [3.556271, 7.30474, 17.542357], [5.374073, 4.018956, 0.011272], [7.162067, 5.598603, 0.7802], [1.796063, 7.244687, 1.628682], [1.794891, 4.805075, 2.511375], [7.160842, 6.391855, 3.055524], [7.155399, 3.961865, 4.186185], [3.56791, 6.477676, 12.999108], [1.7789, 8.065647, 12.468196], [1.780105, 5.629709, 11.571535], [3.56961, 7.268927, 10.727348], [7.146752, 4.849935, 9.980081], [1.782369, 6.451672, 9.161279], [3.571586, 8.053408, 8.342476], [7.148728, 5.634416, 7.595209], [1.784633, 7.273634, 6.751022], [1.785839, 4.837696, 5.854361], [7.150428, 6.425667, 5.32345]]}}, {"cell": "Σ5(210) tilt boundary with one Y", "site": "in place of one Cu, 0.6 Å from site 2, 15 neighbours at 2.66–3.10 Å and the next at 3.60", "energy_from_the_grain_eV": -1.65, "k_mesh": [5, 4, 2], "energy_eV": -580770.5678522728, "stress_GPa": [[-0.4024, 0.0016, -0.0928], [0.0016, -0.5293, -0.555], [-0.0928, -0.555, -1.2144]], "total_site_moment_bohr_magnetons": 0.0, "start_made_by": "relaxation in the learned potential PET-OMat", "start_angstrom": {"symbols": ["Cu", "Cu", "Cu", "Cu", "Cu", "Cu", "Cu", "Cu", "Cu", "Cu", "Cu", "Cu", "Cu", "Cu", "Cu", "Cu", "Cu", "Cu", "Cu", "Cu", "Cu", "Cu", "Cu", "Cu", "Cu", "Cu", "Cu", "Cu", "Cu", "Cu", "Cu", "Cu", "Cu", "Cu", "Cu", "Cu", "Cu", "Cu", "Cu", "Cu", "Cu", "Cu", "Cu", "Cu", "Cu", "Cu", "Cu", "Cu", "Cu", "Cu", "Cu", "Cu", "Cu", "Cu", "Cu", "Cu", "Cu", "Cu", "Cu", "Cu", "Cu", "Cu", "Cu", "Cu", "Cu", "Cu", "Cu", "Cu", "Cu", "Cu", "Cu", "Cu", "Cu", "Cu", "Cu", "Cu", "Cu", "Cu", "Cu", "Cu", "Cu", "Cu", "Cu", "Cu", "Cu", "Cu", "Y", "Cu"], "cell": [[7.1536, 0.0, 0.0], [0.0, 7.997968, 0.0], [1.758593, 0.866447, 18.300013]], "positions": [[3.567203, 0.949176, 14.13606], [5.348584, 2.345419, 15.267915], [3.557988, 3.93122, 15.754004], [3.557581, 1.480954, 16.679929], [5.341195, 3.123422, 17.511199], [7.169013, -0.17156, -0.005997], [1.795868, 1.397393, 0.75751], [3.578077, 3.036337, 1.550652], [3.549315, 0.600284, 2.452733], [1.794048, 2.212009, 3.03648], [1.78954, 7.908308, 4.220718], [5.356352, 2.61524, 13.019855], [3.564084, 4.199713, 12.472097], [3.570399, 1.777642, 11.604288], [5.357853, 3.433409, 10.749645], [1.781962, 1.025819, 10.039926], [3.569987, 2.645701, 9.206392], [5.360441, 4.252971, 8.355127], [1.783411, 1.870058, 7.667119], [3.601954, 3.422733, 6.765287], [3.600804, 1.042738, 5.991699], [1.785491, 2.406421, 5.321855], [5.352499, 4.946485, 14.14752], [7.133802, 6.350539, 15.305497], [5.344727, 7.932451, 15.772738], [5.346132, 5.494068, 16.708233], [7.132644, 7.135595, 17.564584], [1.796648, 3.834828, -0.036433], [3.584955, 5.427358, 0.808576], [5.371646, 7.054638, 1.649201], [5.370866, 4.614413, 2.427511], [3.595882, 6.158944, 3.165728], [3.673251, 3.641714, 4.016716], [7.147959, 6.600787, 13.053934], [5.355083, 8.191581, 12.483642], [5.356609, 5.763973, 11.629522], [7.162053, 7.417137, 10.794523], [3.566028, 5.018864, 10.003729], [5.358887, 6.612293, 9.281742], [7.183019, 8.240432, 8.446665], [3.597393, 5.823167, 7.60835], [5.362595, 7.509498, 7.008744], [5.361837, 4.914113, 5.690185], [3.837697, 6.800644, 5.38472], [7.13521, 0.947442, 14.136246], [1.768475, 2.342594, 15.270466], [7.136251, 3.933977, 15.763861], [7.133712, 1.475411, 16.677411], [1.77039, 3.12406, 17.51202], [3.578076, -0.171581, -0.004607], [5.37285, 1.391926, 0.731144], [7.165252, 3.036341, 1.551422], [7.191396, 0.600677, 2.451699], [5.370384, 2.187743, 2.971072], [5.368583, 8.062253, 4.065495], [1.779521, 2.612134, 13.024123], [7.146901, 4.199297, 12.470046], [7.143448, 1.777474, 11.603926], [1.781162, 3.433929, 10.758262], [5.358474, 1.011736, 10.032413], [7.148718, 2.645806, 9.206127], [1.784053, 4.259513, 8.342251], [5.361068, 1.841459, 7.684706], [7.12248, 3.423372, 6.764216], [7.123498, 1.04081, 5.990923], [5.363697, 2.466997, 5.307733], [1.773049, 4.949127, 14.144353], [3.55906, 6.347531, 15.306014], [1.77207, 7.931379, 15.768574], [1.767882, 5.494883, 16.706921], [3.555493, 7.134049, 17.56747], [5.37364, 3.836658, -0.026452], [7.160219, 5.427274, 0.808185], [1.794791, 7.027864, 1.677353], [1.794041, 4.596231, 2.435103], [7.146177, 6.159637, 3.165245], [7.06161, 3.641095, 4.017901], [3.564063, 6.601145, 13.054138], [1.778518, 8.197815, 12.497622], [1.780028, 5.773763, 11.606401], [3.553337, 7.417227, 10.794211], [7.150952, 5.01896, 10.003373], [1.782578, 6.612168, 9.187899], [3.538037, 8.240669, 8.445812], [7.124621, 5.822421, 7.608958], [1.785133, 7.517857, 6.795941], [1.789452, 5.117273, 5.370253], [6.890444, 6.796337, 5.385423]]}, "relaxed_by_dft_angstrom": {"symbols": ["Cu", "Cu", "Cu", "Cu", "Cu", "Cu", "Cu", "Cu", "Cu", "Cu", "Cu", "Cu", "Cu", "Cu", "Cu", "Cu", "Cu", "Cu", "Cu", "Cu", "Cu", "Cu", "Cu", "Cu", "Cu", "Cu", "Cu", "Cu", "Cu", "Cu", "Cu", "Cu", "Cu", "Cu", "Cu", "Cu", "Cu", "Cu", "Cu", "Cu", "Cu", "Cu", "Cu", "Cu", "Cu", "Cu", "Cu", "Cu", "Cu", "Cu", "Cu", "Cu", "Cu", "Cu", "Cu", "Cu", "Cu", "Cu", "Cu", "Cu", "Cu", "Cu", "Cu", "Cu", "Cu", "Cu", "Cu", "Cu", "Cu", "Cu", "Cu", "Cu", "Cu", "Cu", "Cu", "Cu", "Cu", "Cu", "Cu", "Cu", "Cu", "Cu", "Cu", "Cu", "Cu", "Cu", "Y", "Cu"], "cell": [[7.1536, 0.0, 0.0], [0.0, 7.997968, 0.0], [1.758593, 0.866447, 18.300013]], "positions": [[3.566934, 0.935109, 14.136724], [5.349194, 2.342958, 15.262472], [3.557928, 3.930532, 15.762291], [3.557547, 1.484117, 16.675866], [5.341723, 3.122503, 17.508194], [7.171354, -0.169819, -0.005821], [1.795199, 1.404617, 0.755133], [3.577971, 3.040474, 1.549614], [3.546298, 0.609237, 2.435623], [1.793824, 2.228049, 3.036904], [1.791214, 7.9127, 4.20949], [5.356618, 2.609236, 13.018922], [3.564166, 4.191314, 12.460544], [3.571239, 1.774104, 11.607885], [5.357533, 3.428899, 10.746198], [1.781701, 1.028114, 10.047019], [3.568798, 2.645375, 9.207012], [5.360473, 4.254439, 8.356458], [1.783752, 1.872125, 7.670712], [3.603104, 3.416938, 6.774852], [3.61134, 1.043476, 6.005831], [1.785614, 2.380482, 5.320183], [5.352727, 4.938429, 14.14188], [7.134277, 6.351633, 15.30308], [5.345032, 7.929997, 15.789266], [5.345564, 5.492638, 16.700714], [7.133311, 7.134165, 17.564889], [1.797237, 3.836742, -0.04259], [3.582122, 5.428985, 0.802925], [5.371345, 7.059313, 1.641521], [5.370816, 4.620772, 2.40856], [3.599622, 6.171459, 3.160433], [3.690376, 3.649348, 4.010045], [7.146979, 6.591703, 13.055593], [5.355284, 8.184294, 12.476218], [5.358225, 5.759492, 11.631174], [7.163108, 7.413507, 10.79678], [3.566348, 5.017842, 10.008612], [5.359767, 6.612671, 9.286475], [7.183976, 8.239623, 8.451751], [3.598063, 5.828577, 7.616539], [5.362479, 7.503307, 7.013521], [5.362446, 4.922771, 5.746413], [3.842889, 6.807791, 5.382991], [7.134604, 0.938403, 14.133826], [1.767171, 2.340628, 15.266855], [7.135915, 3.932398, 15.775128], [7.13352, 1.474509, 16.675053], [1.770147, 3.123209, 17.509413], [3.575088, -0.169595, -0.008439], [5.372924, 1.395313, 0.728702], [7.165383, 3.041241, 1.549556], [7.19444, 0.609565, 2.43991], [5.369843, 2.189011, 2.968456], [5.365443, 8.062032, 4.054792], [1.780873, 2.604571, 13.024915], [7.147893, 4.191227, 12.461555], [7.143417, 1.775075, 11.606956], [1.781785, 3.430616, 10.761292], [5.359246, 1.01112, 10.0346], [7.150115, 2.646152, 9.206469], [1.783791, 4.263542, 8.352117], [5.36121, 1.835404, 7.689004], [7.121114, 3.417522, 6.774151], [7.11371, 1.041864, 6.005496], [5.363673, 2.474067, 5.308913], [1.772872, 4.943249, 14.141056], [3.55852, 6.350481, 15.298676], [1.771611, 7.9294, 15.789815], [1.768621, 5.491229, 16.702064], [3.555059, 7.132754, 17.56273], [5.372765, 3.837841, -0.029997], [7.162531, 5.429142, 0.802983], [1.794782, 7.030922, 1.673899], [1.793729, 4.605918, 2.425133], [7.14215, 6.171974, 3.159201], [7.043949, 3.648078, 4.010386], [3.566485, 6.589501, 13.050388], [1.778749, 8.189996, 12.492611], [1.779156, 5.773831, 11.609253], [3.55346, 7.414053, 10.794256], [7.151274, 5.017615, 10.008568], [1.782842, 6.614374, 9.190089], [3.536754, 8.240076, 8.449529], [7.123849, 5.828244, 7.615302], [1.784463, 7.529694, 6.794695], [1.788295, 5.111859, 5.371934], [6.883412, 6.805519, 5.381588]]}}, {"cell": "Σ5(210) tilt boundary with one Y", "site": "in place of one Cu, 0.0 Å from site 3, 12 neighbours at 2.77–2.83 Å and the next at 3.44", "energy_from_the_grain_eV": -1.609, "k_mesh": [5, 4, 2], "energy_eV": -580770.4167433056, "stress_GPa": [[-0.3604, 0.0059, -0.0779], [0.0059, 0.2596, 0.0523], [-0.0779, 0.0523, -2.5592]], "total_site_moment_bohr_magnetons": 0.0, "start_made_by": "relaxation in the learned potential PET-OMat", "start_angstrom": {"symbols": ["Cu", "Cu", "Cu", "Cu", "Cu", "Cu", "Cu", "Cu", "Cu", "Cu", "Cu", "Cu", "Cu", "Cu", "Cu", "Cu", "Cu", "Cu", "Cu", "Cu", "Cu", "Cu", "Cu", "Cu", "Cu", "Cu", "Cu", "Cu", "Cu", "Cu", "Cu", "Cu", "Cu", "Cu", "Cu", "Cu", "Cu", "Cu", "Cu", "Cu", "Cu", "Cu", "Cu", "Cu", "Cu", "Cu", "Cu", "Cu", "Cu", "Cu", "Cu", "Cu", "Cu", "Cu", "Cu", "Cu", "Cu", "Cu", "Cu", "Cu", "Cu", "Cu", "Cu", "Cu", "Cu", "Cu", "Cu", "Cu", "Cu", "Cu", "Cu", "Cu", "Cu", "Cu", "Cu", "Cu", "Y", "Cu", "Cu", "Cu", "Cu", "Cu", "Cu", "Cu", "Cu", "Cu", "Cu", "Cu"], "cell": [[7.1536, 0.0, 0.0], [0.0, 7.997968, 0.0], [1.758593, 0.866447, 18.300013]], "positions": [[3.565364, 0.932105, 14.139307], [5.346614, 2.487193, 15.25701], [3.557241, 4.083226, 15.746522], [3.549039, 1.656789, 16.669963], [5.344447, 3.301279, 17.485989], [7.162391, 0.039506, 0.007784], [1.794537, 1.609715, 0.744236], [3.583813, 3.262276, 1.496827], [3.582134, 0.732661, 2.408638], [1.952668, 2.379418, 3.027294], [1.822069, 7.996869, 4.189944], [5.354247, 2.459901, 13.011258], [3.56788, 4.050289, 12.502693], [3.570106, 1.60895, 11.60602], [5.35863, 3.262512, 10.777163], [1.778238, 0.844975, 10.026941], [3.571329, 2.441135, 9.235656], [5.364054, 4.052231, 8.44246], [1.781128, 1.63673, 7.649473], [3.573612, 3.27855, 6.896984], [3.575285, 0.751095, 5.967115], [1.944939, 2.395717, 5.368856], [5.35176, 4.942848, 14.12673], [7.134473, 6.507814, 15.257057], [5.345887, 8.086496, 15.797535], [5.345247, 5.652785, 16.647715], [7.155917, 7.320056, 17.512274], [1.794552, 4.018354, -0.090374], [3.584519, 5.648938, 0.683443], [5.378339, 7.266603, 1.593299], [5.311894, 4.832899, 2.30515], [3.583816, 6.383261, 3.043271], [3.578836, 4.044235, 4.190497], [7.144699, 6.460859, 13.002467], [5.354647, 8.045819, 12.502647], [5.358263, 5.620987, 11.591979], [7.146493, 7.268417, 10.754849], [3.570361, 4.848426, 10.033977], [5.375574, 6.461776, 9.202121], [7.149123, 8.06362, 8.364669], [3.572352, 5.681091, 7.694499], [5.369233, 7.285628, 6.793095], [5.298074, 4.856779, 6.064251], [3.573453, 6.405795, 5.335657], [7.137669, 0.930921, 14.143266], [1.768557, 2.488951, 15.242284], [7.136287, 4.083904, 15.746402], [7.141602, 1.65692, 16.671216], [1.767714, 3.296887, 17.470959], [3.585276, 0.036251, -0.040514], [5.375054, 1.609667, 0.744804], [7.161088, 3.21907, 1.510201], [7.15961, 0.926125, 2.555604], [5.211924, 2.377477, 3.027116], [5.335031, 7.997224, 4.190162], [1.781609, 2.458905, 13.001396], [7.143527, 4.048899, 12.502087], [7.143693, 1.607285, 11.61764], [1.780243, 3.263459, 10.773418], [5.362121, 0.844269, 10.026485], [7.146959, 2.433705, 9.249938], [1.779225, 4.052827, 8.441499], [5.363106, 1.635665, 7.648893], [7.149738, 3.237503, 6.882038], [7.151512, 0.943195, 5.829857], [5.205452, 2.396419, 5.368651], [1.774943, 4.942768, 14.125639], [3.556792, 6.507156, 15.256913], [1.77016, 8.08987, 15.785715], [1.768345, 5.65648, 16.655898], [3.532866, 7.32024, 17.512164], [5.376219, 4.018158, -0.090806], [7.161734, 5.603271, 0.759905], [1.789494, 7.266374, 1.593319], [1.854459, 4.832771, 2.307492], [7.160508, 6.512795, 3.022369], [7.154331, 3.951944, 4.194195], [3.567746, 6.460589, 13.001898], [1.77985, 8.045472, 12.501149], [1.778909, 5.620249, 11.592078], [3.569742, 7.263234, 10.75275], [7.146701, 4.850004, 10.024475], [1.766407, 6.461707, 9.202219], [3.571698, 8.067591, 8.40164], [7.149031, 5.63664, 7.621073], [1.777492, 7.287107, 6.79283], [1.849279, 4.857153, 6.064953], [7.151223, 6.529967, 5.355499]]}, "relaxed_by_dft_angstrom": {"symbols": ["Cu", "Cu", "Cu", "Cu", "Cu", "Cu", "Cu", "Cu", "Cu", "Cu", "Cu", "Cu", "Cu", "Cu", "Cu", "Cu", "Cu", "Cu", "Cu", "Cu", "Cu", "Cu", "Cu", "Cu", "Cu", "Cu", "Cu", "Cu", "Cu", "Cu", "Cu", "Cu", "Cu", "Cu", "Cu", "Cu", "Cu", "Cu", "Cu", "Cu", "Cu", "Cu", "Cu", "Cu", "Cu", "Cu", "Cu", "Cu", "Cu", "Cu", "Cu", "Cu", "Cu", "Cu", "Cu", "Cu", "Cu", "Cu", "Cu", "Cu", "Cu", "Cu", "Cu", "Cu", "Cu", "Cu", "Cu", "Cu", "Cu", "Cu", "Cu", "Cu", "Cu", "Cu", "Cu", "Cu", "Y", "Cu", "Cu", "Cu", "Cu", "Cu", "Cu", "Cu", "Cu", "Cu", "Cu", "Cu"], "cell": [[7.1536, 0.0, 0.0], [0.0, 7.997968, 0.0], [1.758593, 0.866447, 18.300013]], "positions": [[3.564551, 0.922976, 14.13747], [5.345171, 2.483135, 15.254168], [3.557204, 4.078741, 15.761715], [3.548595, 1.653927, 16.666636], [5.344244, 3.299211, 17.48481], [7.161477, 0.041802, 0.006995], [1.797637, 1.611954, 0.743678], [3.583014, 3.264323, 1.493801], [3.581485, 0.730566, 2.396205], [1.96067, 2.377544, 3.02786], [1.818603, 8.006061, 4.190471], [5.354693, 2.453663, 13.013121], [3.568399, 4.043932, 12.488518], [3.571177, 1.607177, 11.609679], [5.360609, 3.258419, 10.778838], [1.778416, 0.843699, 10.030647], [3.571449, 2.44282, 9.236711], [5.365049, 4.053271, 8.447564], [1.786321, 1.640015, 7.652707], [3.573526, 3.2839, 6.899334], [3.574415, 0.750685, 5.976227], [1.94995, 2.394405, 5.373889], [5.350148, 4.92959, 14.126552], [7.134846, 6.502261, 15.251749], [5.346635, 8.081805, 15.803646], [5.346177, 5.651535, 16.644045], [7.157163, 7.317846, 17.507716], [1.793543, 4.018103, -0.095719], [3.583822, 5.652446, 0.676259], [5.376154, 7.265678, 1.58919], [5.306663, 4.835467, 2.283796], [3.584605, 6.385202, 3.044296], [3.578277, 4.049647, 4.191551], [7.146953, 6.454687, 13.002392], [5.355321, 8.039512, 12.497422], [5.358681, 5.619629, 11.597247], [7.146295, 7.268372, 10.755549], [3.571989, 4.848637, 10.035007], [5.377261, 6.463336, 9.205062], [7.148946, 8.068017, 8.362768], [3.572838, 5.686947, 7.70075], [5.367154, 7.286423, 6.795558], [5.294448, 4.861262, 6.081213], [3.573115, 6.407109, 5.335074], [7.138055, 0.926724, 14.142381], [1.77043, 2.485737, 15.237153], [7.13675, 4.078048, 15.755357], [7.142202, 1.655642, 16.667073], [1.768153, 3.292405, 17.46741], [3.58509, 0.037141, -0.043569], [5.37094, 1.613454, 0.743858], [7.160452, 3.223974, 1.501282], [7.158652, 0.93443, 2.527248], [5.20178, 2.376846, 3.027909], [5.337424, 8.00641, 4.190871], [1.782366, 2.453027, 13.0004], [7.143918, 4.043164, 12.492383], [7.143479, 1.604737, 11.62237], [1.779481, 3.259386, 10.773287], [5.362512, 0.842439, 10.030689], [7.147677, 2.432301, 9.253824], [1.778597, 4.054591, 8.447476], [5.358672, 1.639415, 7.65306], [7.150316, 3.241772, 6.893114], [7.15171, 0.950182, 5.855745], [5.199487, 2.394847, 5.37371], [1.776179, 4.931584, 14.124992], [3.557635, 6.500449, 15.251965], [1.770545, 8.08732, 15.795426], [1.768323, 5.657277, 16.651646], [3.532132, 7.318097, 17.507545], [5.376951, 4.017116, -0.098647], [7.161544, 5.606472, 0.761304], [1.79079, 7.264012, 1.589298], [1.859685, 4.835726, 2.291079], [7.158714, 6.533094, 3.021663], [7.154018, 3.966436, 4.195639], [3.566162, 6.45534, 13.001524], [1.779641, 8.039527, 12.49216], [1.778988, 5.615749, 11.593137], [3.570162, 7.260483, 10.754153], [7.145239, 4.852381, 10.028578], [1.764913, 6.463045, 9.205045], [3.57173, 8.069567, 8.402699], [7.149197, 5.640212, 7.621046], [1.779326, 7.287034, 6.795577], [1.853569, 4.861446, 6.082814], [7.150922, 6.5489, 5.357868]]}}, {"cell": "Σ5(210) tilt boundary with one Y", "site": "in place of one Cu, with the grains slid, 13 neighbours at 2.65–2.96 Å and the next at 3.57", "energy_from_the_grain_eV": -1.1, "k_mesh": [5, 4, 2], "energy_eV": -580769.9412605829, "stress_GPa": [[-0.8329, -0.0046, -0.1017], [-0.0046, 0.1982, -0.8401], [-0.1017, -0.8401, -2.2267]], "total_site_moment_bohr_magnetons": 0.0, "start_made_by": "relaxation in the learned potential PET-OMat", "start_angstrom": {"symbols": ["Cu", "Cu", "Cu", "Cu", "Cu", "Cu", "Cu", "Cu", "Cu", "Cu", "Cu", "Cu", "Cu", "Cu", "Cu", "Cu", "Cu", "Cu", "Cu", "Cu", "Cu", "Cu", "Cu", "Cu", "Cu", "Cu", "Cu", "Cu", "Cu", "Cu", "Cu", "Cu", "Cu", "Cu", "Cu", "Cu", "Cu", "Cu", "Cu", "Cu", "Cu", "Cu", "Cu", "Cu", "Cu", "Cu", "Cu", "Cu", "Cu", "Cu", "Cu", "Cu", "Cu", "Cu", "Cu", "Cu", "Cu", "Cu", "Cu", "Cu", "Cu", "Cu", "Cu", "Cu", "Cu", "Cu", "Cu", "Cu", "Cu", "Cu", "Cu", "Cu", "Cu", "Cu", "Cu", "Cu", "Cu", "Cu", "Cu", "Cu", "Cu", "Cu", "Cu", "Cu", "Cu", "Y", "Cu", "Cu"], "cell": [[7.1536, 0.0, 0.0], [0.0, 7.997968, 0.0], [1.758593, 0.866447, 18.300013]], "positions": [[3.556625, 1.049868, 14.153209], [5.350806, 2.205174, 15.352517], [3.564895, 3.783722, 15.708459], [3.555168, 1.345177, 16.712621], [5.343912, 2.992982, 17.587654], [7.162901, -0.328074, -0.066397], [1.797329, 1.277314, 0.809055], [3.56962, 2.900224, 1.687722], [3.578587, 0.436007, 2.337065], [1.795115, 2.009003, 3.209561], [1.792144, 7.483342, 3.877993], [5.355427, 2.761562, 13.137837], [3.562237, 4.355675, 12.498689], [3.555631, 1.938693, 11.703466], [5.355001, 3.612319, 10.867756], [1.780273, 1.161088, 10.121958], [3.593865, 2.816607, 9.337438], [5.357579, 4.366303, 8.46516], [1.779862, 2.153905, 7.920573], [3.55507, 3.518297, 6.864658], [3.599522, 1.077235, 4.748744], [1.784842, 2.572323, 5.508684], [5.355609, 5.038464, 14.120555], [7.138668, 6.187808, 15.315804], [5.343226, 7.783095, 15.655291], [5.345455, 5.31881, 16.692523], [7.133481, 6.97112, 17.509515], [1.798054, 3.678303, 0.006482], [3.580832, 5.230913, 0.745855], [5.37101, 6.851757, 1.521817], [5.371619, 4.448246, 2.461503], [3.588121, 5.995805, 3.020584], [3.626221, 3.759013, 4.231725], [7.144976, 6.751586, 13.119773], [5.354349, 8.340969, 12.559334], [5.35477, 5.949468, 11.649344], [7.140308, 7.572635, 10.861059], [3.565765, 5.206241, 10.038347], [5.356672, 6.802156, 9.24261], [7.070701, 8.421237, 8.534619], [3.669829, 5.984423, 7.622935], [5.37283, 7.822165, 6.604421], [5.355228, 4.907641, 5.951688], [3.730568, 6.507586, 5.264142], [7.144146, 1.04122, 14.155497], [1.767611, 2.22085, 15.347998], [7.130155, 3.790569, 15.715089], [7.13736, 1.340283, 16.715125], [1.76847, 2.992196, 17.589243], [3.586097, -0.326504, -0.069678], [5.372593, 1.280544, 0.808832], [7.174651, 2.899922, 1.68893], [7.165324, 0.43676, 2.333845], [5.369721, 2.06473, 3.172404], [5.370673, 7.606641, 3.881146], [1.777153, 2.76598, 13.127617], [7.145927, 4.353788, 12.491496], [7.154581, 1.937626, 11.703051], [1.780828, 3.603213, 10.819705], [5.355792, 1.194303, 10.18338], [7.121238, 2.81846, 9.33886], [1.783436, 4.52956, 8.375201], [5.361809, 1.990484, 7.818319], [7.170318, 3.533173, 6.863791], [7.136344, 1.075423, 4.74026], [5.370634, 2.485353, 5.532907], [1.768545, 5.023718, 14.132483], [3.55712, 6.17501, 15.30559], [1.775669, 7.789685, 15.657867], [1.770625, 5.314442, 16.694332], [3.556308, 6.971524, 17.492007], [5.373616, 3.674969, 0.003249], [7.166387, 5.229948, 0.744334], [1.798092, 6.835566, 1.497933], [1.794639, 4.431785, 2.528649], [7.155693, 5.999682, 3.012924], [7.108636, 3.770239, 4.233093], [3.564227, 6.757286, 13.11749], [1.77633, 8.340407, 12.539002], [1.779072, 5.938369, 11.662514], [3.57157, 7.574135, 10.858108], [7.148346, 5.206507, 10.037532], [1.781121, 6.820026, 9.256972], [3.646869, 8.421664, 8.526593], [7.045761, 5.984993, 7.62559], [1.776642, 7.858749, 6.592408], [1.797039, 5.040021, 5.715727], [7.000381, 6.482122, 5.259408]]}, "relaxed_by_dft_angstrom": {"symbols": ["Cu", "Cu", "Cu", "Cu", "Cu", "Cu", "Cu", "Cu", "Cu", "Cu", "Cu", "Cu", "Cu", "Cu", "Cu", "Cu", "Cu", "Cu", "Cu", "Cu", "Cu", "Cu", "Cu", "Cu", "Cu", "Cu", "Cu", "Cu", "Cu", "Cu", "Cu", "Cu", "Cu", "Cu", "Cu", "Cu", "Cu", "Cu", "Cu", "Cu", "Cu", "Cu", "Cu", "Cu", "Cu", "Cu", "Cu", "Cu", "Cu", "Cu", "Cu", "Cu", "Cu", "Cu", "Cu", "Cu", "Cu", "Cu", "Cu", "Cu", "Cu", "Cu", "Cu", "Cu", "Cu", "Cu", "Cu", "Cu", "Cu", "Cu", "Cu", "Cu", "Cu", "Cu", "Cu", "Cu", "Cu", "Cu", "Cu", "Cu", "Cu", "Cu", "Cu", "Cu", "Cu", "Y", "Cu", "Cu"], "cell": [[7.1536, 0.0, 0.0], [0.0, 7.997968, 0.0], [1.758593, 0.866447, 18.300013]], "positions": [[3.556069, 1.040655, 14.147665], [5.349344, 2.209333, 15.341634], [3.565776, 3.782292, 15.760507], [3.555471, 1.338926, 16.706726], [5.344447, 2.988555, 17.58251], [7.162843, -0.330836, -0.069903], [1.797372, 1.277235, 0.802235], [3.569241, 2.901954, 1.682556], [3.579528, 0.442506, 2.329322], [1.794633, 2.02454, 3.206277], [1.792039, 7.505582, 3.864299], [5.35603, 2.754022, 13.131548], [3.562168, 4.350188, 12.490287], [3.556983, 1.937523, 11.703514], [5.355379, 3.612329, 10.862733], [1.780155, 1.163621, 10.125415], [3.5972, 2.81466, 9.334982], [5.357579, 4.362678, 8.460081], [1.780484, 2.170639, 7.925157], [3.55834, 3.521645, 6.866015], [3.598512, 1.09271, 4.730778], [1.785394, 2.585828, 5.504212], [5.354766, 5.024382, 14.122667], [7.138696, 6.184034, 15.312238], [5.344038, 7.779523, 15.67033], [5.346162, 5.321872, 16.694206], [7.134336, 6.969536, 17.505968], [1.798168, 3.677971, 0.010737], [3.582593, 5.233531, 0.743335], [5.370949, 6.853427, 1.524012], [5.371285, 4.456045, 2.451918], [3.587346, 6.004131, 3.016256], [3.628601, 3.766543, 4.225983], [7.149326, 6.742743, 13.120632], [5.35524, 8.3322, 12.556314], [5.35503, 5.948811, 11.653299], [7.139607, 7.567177, 10.864416], [3.569597, 5.207222, 10.038342], [5.357233, 6.800091, 9.241008], [7.067869, 8.422008, 8.549601], [3.670225, 5.980681, 7.623501], [5.365203, 7.791367, 6.626873], [5.358594, 4.911481, 5.957812], [3.729724, 6.493768, 5.253398], [7.145238, 1.03475, 14.152621], [1.769314, 2.227242, 15.335614], [7.128888, 3.788722, 15.755073], [7.13756, 1.339466, 16.710721], [1.76855, 2.987599, 17.583109], [3.586446, -0.329044, -0.070324], [5.372441, 1.281876, 0.805325], [7.17506, 2.900844, 1.682557], [7.163762, 0.441791, 2.323258], [5.370023, 2.07313, 3.169074], [5.369461, 7.618324, 3.885416], [1.777219, 2.760758, 13.116742], [7.146049, 4.348517, 12.484471], [7.153685, 1.935776, 11.70467], [1.78044, 3.603436, 10.809579], [5.356847, 1.195276, 10.191429], [7.117696, 2.815093, 9.337315], [1.784187, 4.538568, 8.38002], [5.360078, 1.980162, 7.815139], [7.166842, 3.531225, 6.867976], [7.137426, 1.091829, 4.719143], [5.370093, 2.483891, 5.534287], [1.768797, 5.007719, 14.136147], [3.556476, 6.171404, 15.302394], [1.774413, 7.786552, 15.670919], [1.769692, 5.315762, 16.696051], [3.556355, 6.96738, 17.490494], [5.373517, 3.673703, 0.00668], [7.164451, 5.23253, 0.742666], [1.797624, 6.837373, 1.496644], [1.794144, 4.443043, 2.51141], [7.155682, 6.007228, 3.012055], [7.107791, 3.772565, 4.226821], [3.561207, 6.747683, 13.11805], [1.776191, 8.337756, 12.53313], [1.779204, 5.93361, 11.667379], [3.572577, 7.569199, 10.863602], [7.145057, 5.206539, 10.03762], [1.781119, 6.820994, 9.270767], [3.64923, 8.422549, 8.548066], [7.047569, 5.981832, 7.626117], [1.781924, 7.873718, 6.595003], [1.792918, 5.040051, 5.752894], [6.999429, 6.480058, 5.25165]]}}, {"cell": "clean Σ9(221) tilt boundary", "dft_version": "0.2.0", "k_mesh": [4, 4, 2], "energy_eV": -636592.3994712739, "stress_GPa": [[0.9708, -0.0, -0.0], [-0.0, -0.3315, -0.0619], [-0.0, -0.0619, -0.0917]], "total_site_moment_bohr_magnetons": 0.0, "start_made_by": "relaxation in the learned potential PET-OMat", "start_angstrom": {"symbols": ["Cu", "Cu", "Cu", "Cu", "Cu", "Cu", "Cu", "Cu", "Cu", "Cu", "Cu", "Cu", "Cu", "Cu", "Cu", "Cu", "Cu", "Cu", "Cu", "Cu", "Cu", "Cu", "Cu", "Cu", "Cu", "Cu", "Cu", "Cu", "Cu", "Cu", "Cu", "Cu", "Cu", "Cu", "Cu", "Cu", "Cu", "Cu", "Cu", "Cu", "Cu", "Cu", "Cu", "Cu", "Cu", "Cu", "Cu", "Cu", "Cu", "Cu", "Cu", "Cu", "Cu", "Cu", "Cu", "Cu", "Cu", "Cu", "Cu", "Cu", "Cu", "Cu", "Cu", "Cu", "Cu", "Cu", "Cu", "Cu", "Cu", "Cu", "Cu", "Cu", "Cu", "Cu", "Cu", "Cu", "Cu", "Cu", "Cu", "Cu", "Cu", "Cu", "Cu", "Cu", "Cu", "Cu", "Cu", "Cu", "Cu", "Cu", "Cu", "Cu", "Cu", "Cu", "Cu", "Cu"], "cell": [[7.587539, -0.0, -0.0], [-0.0, 7.587539, -0.0], [-0.0, 2.402721, 19.598203]], "positions": [[5.68812, 9.375625, 15.15162], [6.95271, 3.921961, 15.783178], [5.68812, 6.052104, 16.300645], [6.95271, 8.132839, 16.919518], [5.68812, 2.650113, 17.546011], [6.95271, 4.77967, 18.116128], [5.68812, 6.873918, 18.711357], [6.95271, 8.972831, 19.317715], [0.629761, 1.107482, 0.306869], [1.894351, 3.206395, 0.913228], [0.629761, 5.300643, 1.508456], [1.894351, 7.430201, 2.078573], [0.629761, 1.947474, 2.705067], [1.894351, 4.02821, 3.323939], [0.629761, 6.158352, 3.841406], [1.894351, 0.704688, 4.472964], [6.95271, 7.332763, 14.467547], [6.95271, 3.095107, 13.490438], [5.68812, 5.159107, 13.942937], [0.629761, 6.926762, 12.363475], [6.95271, 8.973816, 11.868933], [0.629761, 3.618457, 11.425226], [6.95271, 5.651525, 10.679329], [0.629761, 7.741264, 10.023437], [6.95271, 2.33905, 9.601147], [0.629761, 4.428788, 8.945255], [6.95271, 6.461857, 8.199358], [0.629761, 1.106497, 7.755652], [6.95271, 3.153552, 7.26111], [1.894351, 4.921206, 5.681647], [0.629761, 6.985206, 6.134146], [0.629761, 2.74755, 5.157038], [0.629761, 9.375625, 15.15162], [1.894351, 3.921961, 15.783178], [0.629761, 6.052104, 16.300645], [1.894351, 8.132839, 16.919518], [0.629761, 2.650113, 17.546011], [1.894351, 4.77967, 18.116128], [0.629761, 6.873918, 18.711357], [1.894351, 8.972831, 19.317715], [3.15894, 1.107482, 0.306869], [4.42353, 3.206395, 0.913228], [3.15894, 5.300643, 1.508456], [4.42353, 7.430201, 2.078573], [3.15894, 1.947474, 2.705067], [4.42353, 4.02821, 3.323939], [3.15894, 6.158352, 3.841406], [4.42353, 0.704688, 4.472964], [1.894351, 7.332763, 14.467547], [1.894351, 3.095107, 13.490438], [0.629761, 5.159107, 13.942937], [3.15894, 6.926762, 12.363475], [1.894351, 8.973816, 11.868933], [3.15894, 3.618457, 11.425226], [1.894351, 5.651525, 10.679329], [3.15894, 7.741264, 10.023437], [1.894351, 2.33905, 9.601147], [3.15894, 4.428788, 8.945255], [1.894351, 6.461857, 8.199358], [3.15894, 1.106497, 7.755652], [1.894351, 3.153552, 7.26111], [4.42353, 4.921206, 5.681647], [3.15894, 6.985206, 6.134146], [3.15894, 2.74755, 5.157038], [3.15894, 9.375625, 15.15162], [4.42353, 3.921961, 15.783178], [3.15894, 6.052104, 16.300645], [4.42353, 8.132839, 16.919518], [3.15894, 2.650113, 17.546011], [4.42353, 4.77967, 18.116128], [3.15894, 6.873918, 18.711357], [4.42353, 8.972831, 19.317715], [5.68812, 1.107482, 0.306869], [6.95271, 3.206395, 0.913228], [5.68812, 5.300643, 1.508456], [6.95271, 7.430201, 2.078573], [5.68812, 1.947474, 2.705067], [6.95271, 4.02821, 3.323939], [5.68812, 6.158352, 3.841406], [6.95271, 0.704688, 4.472964], [4.42353, 7.332763, 14.467547], [4.42353, 3.095107, 13.490438], [3.15894, 5.159107, 13.942937], [5.68812, 6.926762, 12.363475], [4.42353, 8.973816, 11.868933], [5.68812, 3.618457, 11.425226], [4.42353, 5.651525, 10.679329], [5.68812, 7.741264, 10.023437], [4.42353, 2.33905, 9.601147], [5.68812, 4.428788, 8.945255], [4.42353, 6.461857, 8.199358], [5.68812, 1.106497, 7.755652], [4.42353, 3.153552, 7.26111], [6.95271, 4.921206, 5.681647], [5.68812, 6.985206, 6.134146], [5.68812, 2.74755, 5.157038]]}, "relaxed_by_dft_angstrom": {"symbols": ["Cu", "Cu", "Cu", "Cu", "Cu", "Cu", "Cu", "Cu", "Cu", "Cu", "Cu", "Cu", "Cu", "Cu", "Cu", "Cu", "Cu", "Cu", "Cu", "Cu", "Cu", "Cu", "Cu", "Cu", "Cu", "Cu", "Cu", "Cu", "Cu", "Cu", "Cu", "Cu", "Cu", "Cu", "Cu", "Cu", "Cu", "Cu", "Cu", "Cu", "Cu", "Cu", "Cu", "Cu", "Cu", "Cu", "Cu", "Cu", "Cu", "Cu", "Cu", "Cu", "Cu", "Cu", "Cu", "Cu", "Cu", "Cu", "Cu", "Cu", "Cu", "Cu", "Cu", "Cu", "Cu", "Cu", "Cu", "Cu", "Cu", "Cu", "Cu", "Cu", "Cu", "Cu", "Cu", "Cu", "Cu", "Cu", "Cu", "Cu", "Cu", "Cu", "Cu", "Cu", "Cu", "Cu", "Cu", "Cu", "Cu", "Cu", "Cu", "Cu", "Cu", "Cu", "Cu", "Cu"], "cell": [[7.587539, 0.0, 0.0], [0.0, 7.587539, 0.0], [0.0, 2.402721, 19.598203]], "positions": [[5.68812, 9.375625, 15.15162], [6.95271, 3.921961, 15.783178], [5.68812, 6.052104, 16.300645], [6.95271, 8.132839, 16.919518], [5.68812, 2.650113, 17.546011], [6.95271, 4.77967, 18.116128], [5.68812, 6.873918, 18.711357], [6.95271, 8.972831, 19.317715], [0.629761, 1.107482, 0.306869], [1.894351, 3.206395, 0.913228], [0.629761, 5.300643, 1.508456], [1.894351, 7.430201, 2.078573], [0.629761, 1.947474, 2.705067], [1.894351, 4.02821, 3.323939], [0.629761, 6.158352, 3.841406], [1.894351, 0.704688, 4.472964], [6.95271, 7.332763, 14.467547], [6.95271, 3.095107, 13.490438], [5.68812, 5.159107, 13.942937], [0.629761, 6.926762, 12.363475], [6.95271, 8.973816, 11.868933], [0.629761, 3.618457, 11.425226], [6.95271, 5.651525, 10.679329], [0.629761, 7.741264, 10.023437], [6.95271, 2.33905, 9.601147], [0.629761, 4.428788, 8.945255], [6.95271, 6.461857, 8.199358], [0.629761, 1.106497, 7.755652], [6.95271, 3.153552, 7.26111], [1.894351, 4.921206, 5.681647], [0.629761, 6.985206, 6.134146], [0.629761, 2.74755, 5.157038], [0.629761, 9.375625, 15.15162], [1.894351, 3.921961, 15.783178], [0.629761, 6.052104, 16.300645], [1.894351, 8.132839, 16.919518], [0.629761, 2.650113, 17.546011], [1.894351, 4.77967, 18.116128], [0.629761, 6.873918, 18.711357], [1.894351, 8.972831, 19.317715], [3.15894, 1.107482, 0.306869], [4.42353, 3.206395, 0.913228], [3.15894, 5.300643, 1.508456], [4.42353, 7.430201, 2.078573], [3.15894, 1.947474, 2.705067], [4.42353, 4.02821, 3.323939], [3.15894, 6.158352, 3.841406], [4.42353, 0.704688, 4.472964], [1.894351, 7.332763, 14.467547], [1.894351, 3.095107, 13.490438], [0.629761, 5.159107, 13.942937], [3.15894, 6.926762, 12.363475], [1.894351, 8.973816, 11.868933], [3.15894, 3.618457, 11.425226], [1.894351, 5.651525, 10.679329], [3.15894, 7.741264, 10.023437], [1.894351, 2.33905, 9.601147], [3.15894, 4.428788, 8.945255], [1.894351, 6.461857, 8.199358], [3.15894, 1.106497, 7.755652], [1.894351, 3.153552, 7.26111], [4.42353, 4.921206, 5.681647], [3.15894, 6.985206, 6.134146], [3.15894, 2.74755, 5.157038], [3.15894, 9.375625, 15.15162], [4.42353, 3.921961, 15.783178], [3.15894, 6.052104, 16.300645], [4.42353, 8.132839, 16.919518], [3.15894, 2.650113, 17.546011], [4.42353, 4.77967, 18.116128], [3.15894, 6.873918, 18.711357], [4.42353, 8.972831, 19.317715], [5.68812, 1.107482, 0.306869], [6.95271, 3.206395, 0.913228], [5.68812, 5.300643, 1.508456], [6.95271, 7.430201, 2.078573], [5.68812, 1.947474, 2.705067], [6.95271, 4.02821, 3.323939], [5.68812, 6.158352, 3.841406], [6.95271, 0.704688, 4.472964], [4.42353, 7.332763, 14.467547], [4.42353, 3.095107, 13.490438], [3.15894, 5.159107, 13.942937], [5.68812, 6.926762, 12.363475], [4.42353, 8.973816, 11.868933], [5.68812, 3.618457, 11.425226], [4.42353, 5.651525, 10.679329], [5.68812, 7.741264, 10.023437], [4.42353, 2.33905, 9.601147], [5.68812, 4.428788, 8.945255], [4.42353, 6.461857, 8.199358], [5.68812, 1.106497, 7.755652], [4.42353, 3.153552, 7.26111], [6.95271, 4.921206, 5.681647], [5.68812, 6.985206, 6.134146], [5.68812, 2.74755, 5.157038]]}}, {"cell": "Σ9(221) tilt boundary with one Y", "site": "in place of one Cu, 0.6 Å from site 3, with like sites only 2.53 Å apart, 17 neighbours at 2.57–3.42 Å and the next at 3.83", "energy_from_the_grain_eV": -1.271, "k_mesh": [4, 4, 2], "energy_eV": -633821.3000032041, "stress_GPa": [[-0.6785, -0.0, -0.0], [-0.0, -2.0404, -0.2317], [-0.0, -0.2317, -2.5587]], "total_site_moment_bohr_magnetons": 0.0, "start_made_by": "relaxation in the learned potential PET-OMat", "start_angstrom": {"symbols": ["Cu", "Cu", "Cu", "Cu", "Cu", "Cu", "Cu", "Cu", "Cu", "Cu", "Cu", "Cu", "Cu", "Cu", "Cu", "Cu", "Cu", "Cu", "Cu", "Cu", "Cu", "Cu", "Cu", "Cu", "Cu", "Cu", "Cu", "Cu", "Cu", "Cu", "Cu", "Cu", "Cu", "Cu", "Cu", "Cu", "Cu", "Cu", "Cu", "Cu", "Cu", "Cu", "Cu", "Cu", "Cu", "Cu", "Cu", "Cu", "Cu", "Cu", "Cu", "Cu", "Cu", "Cu", "Cu", "Cu", "Cu", "Cu", "Cu", "Cu", "Cu", "Cu", "Cu", "Cu", "Cu", "Cu", "Cu", "Cu", "Cu", "Cu", "Cu", "Cu", "Cu", "Cu", "Cu", "Cu", "Cu", "Cu", "Cu", "Cu", "Cu", "Cu", "Cu", "Cu", "Y", "Cu", "Cu", "Cu", "Cu", "Cu", "Cu", "Cu", "Cu", "Cu", "Cu", "Cu"], "cell": [[7.587539, 0.0, 0.0], [0.0, 7.587539, 0.0], [0.0, 2.402721, 19.598203]], "positions": [[5.648156, 9.469522, 15.151842], [6.978098, 3.923251, 15.853193], [5.709929, 6.112739, 16.481032], [6.953529, 8.202397, 16.889154], [5.691437, 2.698303, 17.599845], [6.971553, 4.815676, 18.162981], [5.692307, 6.946638, 18.769929], [6.954341, 9.014822, 19.337237], [0.630705, 1.13688, 0.336888], [1.890645, 3.259031, 0.918375], [0.630705, 5.345702, 1.502767], [1.895097, 7.461761, 2.103785], [0.630705, 1.990357, 2.690917], [1.893505, 4.085926, 3.312676], [0.630705, 6.176512, 3.850983], [1.894501, 0.748671, 4.465328], [6.944235, 7.500154, 14.302441], [6.900623, 3.129206, 13.454948], [5.823928, 5.288505, 14.262559], [0.630705, 6.730101, 12.242993], [7.037682, 8.872821, 11.881913], [0.630705, 3.59421, 11.406199], [6.984466, 5.548168, 10.451634], [0.630705, 7.675828, 9.98002], [6.948381, 2.285894, 9.612462], [0.630705, 4.30267, 8.755175], [6.956998, 6.388623, 8.114165], [0.630705, 1.028488, 7.788015], [6.945948, 2.979232, 7.160655], [1.896085, 4.928972, 5.75176], [0.630705, 7.013367, 6.091517], [0.630705, 2.806961, 5.074091], [0.630705, 9.451582, 15.131165], [1.870851, 3.923251, 15.853193], [0.630705, 6.132949, 16.245227], [1.89542, 8.202397, 16.889154], [0.630705, 2.670265, 17.58475], [1.877397, 4.815676, 18.162981], [0.630705, 6.93024, 18.682689], [1.894609, 9.014822, 19.337237], [3.15509, 1.149372, 0.351585], [4.424475, 3.263049, 0.949192], [3.1595, 5.354612, 1.535926], [4.424475, 7.469022, 2.116183], [3.157503, 1.994398, 2.702208], [4.424475, 4.090884, 3.331142], [3.15979, 6.18194, 3.874082], [4.424475, 0.751889, 4.470239], [1.904715, 7.500154, 14.302441], [1.948326, 3.129206, 13.454948], [0.630705, 5.158054, 13.98017], [3.105456, 6.485173, 12.296808], [1.811267, 8.872821, 11.881913], [3.136482, 3.626804, 11.343801], [1.864483, 5.548168, 10.451634], [3.151626, 7.661773, 10.08113], [1.900569, 2.285894, 9.612462], [3.164799, 4.31895, 8.760625], [1.891952, 6.388623, 8.114165], [3.157986, 1.013036, 7.851136], [1.903002, 2.979232, 7.160655], [4.424475, 4.932928, 5.777052], [3.161874, 7.032719, 6.113572], [3.159122, 2.810358, 5.074736], [3.200793, 9.469522, 15.151842], [4.424475, 3.990129, 15.889629], [3.13902, 6.112739, 16.481032], [4.424475, 8.215775, 16.975523], [3.157512, 2.698303, 17.599845], [4.424475, 4.822457, 18.210968], [3.156642, 6.946638, 18.769929], [4.424475, 9.032855, 19.36379], [5.693859, 1.149372, 0.351585], [6.958304, 3.259031, 0.918375], [5.689449, 5.354612, 1.535926], [6.953853, 7.461761, 2.103785], [5.691446, 1.994398, 2.702208], [6.955445, 4.085926, 3.312676], [5.689159, 6.18194, 3.874082], [6.954449, 0.748671, 4.465328], [4.424475, 7.256779, 14.656327], [4.424475, 3.624344, 13.466333], [3.025022, 5.288505, 14.262559], [5.743494, 6.485173, 12.296808], [4.424475, 8.857244, 12.435544], [5.712467, 3.626804, 11.343801], [4.424475, 5.549365, 10.480873], [5.697323, 7.661773, 10.08113], [4.424475, 2.274569, 9.626414], [5.684151, 4.31895, 8.760625], [4.424475, 6.408708, 8.147884], [5.690963, 1.013036, 7.851136], [4.424475, 2.966064, 7.161132], [6.952865, 4.928972, 5.75176], [5.687076, 7.032719, 6.113572], [5.689827, 2.810358, 5.074736]]}, "relaxed_by_dft_angstrom": {"symbols": ["Cu", "Cu", "Cu", "Cu", "Cu", "Cu", "Cu", "Cu", "Cu", "Cu", "Cu", "Cu", "Cu", "Cu", "Cu", "Cu", "Cu", "Cu", "Cu", "Cu", "Cu", "Cu", "Cu", "Cu", "Cu", "Cu", "Cu", "Cu", "Cu", "Cu", "Cu", "Cu", "Cu", "Cu", "Cu", "Cu", "Cu", "Cu", "Cu", "Cu", "Cu", "Cu", "Cu", "Cu", "Cu", "Cu", "Cu", "Cu", "Cu", "Cu", "Cu", "Cu", "Cu", "Cu", "Cu", "Cu", "Cu", "Cu", "Cu", "Cu", "Cu", "Cu", "Cu", "Cu", "Cu", "Cu", "Cu", "Cu", "Cu", "Cu", "Cu", "Cu", "Cu", "Cu", "Cu", "Cu", "Cu", "Cu", "Cu", "Cu", "Cu", "Cu", "Cu", "Cu", "Y", "Cu", "Cu", "Cu", "Cu", "Cu", "Cu", "Cu", "Cu", "Cu", "Cu", "Cu"], "cell": [[7.587539, 0.0, 0.0], [0.0, 7.587539, 0.0], [0.0, 2.402721, 19.598203]], "positions": [[5.650092, 9.480994, 15.156552], [6.97655, 3.928249, 15.849591], [5.712334, 6.11541, 16.478789], [6.953684, 8.208777, 16.889187], [5.692756, 2.702409, 17.599987], [6.971163, 4.819866, 18.164501], [5.692619, 6.950195, 18.767472], [6.954666, 9.018763, 19.338196], [0.630705, 1.136453, 0.333077], [1.891918, 3.258638, 0.919829], [0.630705, 5.344447, 1.501764], [1.89591, 7.46205, 2.104974], [0.630705, 1.987374, 2.689155], [1.893023, 4.084582, 3.311344], [0.630705, 6.177172, 3.849071], [1.894609, 0.742961, 4.463999], [6.941259, 7.49741, 14.322238], [6.904074, 3.140787, 13.447824], [5.811453, 5.290362, 14.259363], [0.630705, 6.734073, 12.248465], [7.042951, 8.876857, 11.870953], [0.630705, 3.584923, 11.386194], [6.984679, 5.54689, 10.458298], [0.630705, 7.670996, 9.97924], [6.947215, 2.273081, 9.603167], [0.630705, 4.297212, 8.767523], [6.957232, 6.381958, 8.118451], [0.630705, 1.021509, 7.784623], [6.948311, 2.982106, 7.164804], [1.894602, 4.922836, 5.736615], [0.630705, 7.003612, 6.092306], [0.630705, 2.80317, 5.070811], [0.630705, 9.459525, 15.12863], [1.872399, 3.928249, 15.849591], [0.630705, 6.132003, 16.257788], [1.895265, 8.208777, 16.889187], [0.630705, 2.675513, 17.579066], [1.877786, 4.819866, 18.164501], [0.630705, 6.934711, 18.684907], [1.894283, 9.018763, 19.338196], [3.154879, 1.151465, 0.35128], [4.424475, 3.263484, 0.950364], [3.159569, 5.354678, 1.535006], [4.424475, 7.470082, 2.118621], [3.158013, 1.99268, 2.706776], [4.424475, 4.090389, 3.330509], [3.160011, 6.1817, 3.876291], [4.424475, 0.747367, 4.473055], [1.90769, 7.49741, 14.322238], [1.944875, 3.140787, 13.447824], [0.630705, 5.174719, 13.99773], [3.088329, 6.488319, 12.297826], [1.805999, 8.876857, 11.870953], [3.133676, 3.617853, 11.329219], [1.86427, 5.54689, 10.458298], [3.148108, 7.65494, 10.06966], [1.901735, 2.273081, 9.603167], [3.165659, 4.316279, 8.770891], [1.891718, 6.381958, 8.118451], [3.160633, 1.011065, 7.844519], [1.900638, 2.982106, 7.164804], [4.424475, 4.92771, 5.763032], [3.161516, 7.022836, 6.117316], [3.158932, 2.810066, 5.074864], [3.198857, 9.480994, 15.156552], [4.424475, 3.996758, 15.893232], [3.136616, 6.11541, 16.478789], [4.424475, 8.221356, 16.979141], [3.156194, 2.702409, 17.599987], [4.424475, 4.828789, 18.211836], [3.15633, 6.950195, 18.767472], [4.424475, 9.036978, 19.366086], [5.69407, 1.151465, 0.35128], [6.957032, 3.258638, 0.919829], [5.689381, 5.354678, 1.535006], [6.95304, 7.46205, 2.104974], [5.690936, 1.99268, 2.706776], [6.955926, 4.084582, 3.311344], [5.688939, 6.1817, 3.876291], [6.95434, 0.742961, 4.463999], [4.424475, 7.265197, 14.674007], [4.424475, 3.62174, 13.466253], [3.037496, 5.290362, 14.259363], [5.760621, 6.488319, 12.297826], [4.424475, 8.850581, 12.443928], [5.715273, 3.617853, 11.329219], [4.424475, 5.548753, 10.494711], [5.700841, 7.65494, 10.06966], [4.424475, 2.271044, 9.614859], [5.68329, 4.316279, 8.770891], [4.424475, 6.405783, 8.154802], [5.688317, 1.011065, 7.844519], [4.424475, 2.971573, 7.164493], [6.954347, 4.922836, 5.736615], [5.687434, 7.022836, 6.117316], [5.690017, 2.810066, 5.074864]]}}, {"cell": "Σ9(221) tilt boundary with one Y", "site": "in place of one Cu, 0.5 Å from site 4, with like sites only 2.53 Å apart, 17 neighbours at 2.57–3.42 Å and the next at 3.82", "energy_from_the_grain_eV": -1.204, "k_mesh": [4, 4, 2], "energy_eV": -633821.2283477859, "stress_GPa": [[-0.7307, -0.0, -0.0], [-0.0, -1.906, 0.2744], [-0.0, 0.2744, -2.6125]], "total_site_moment_bohr_magnetons": 0.0, "start_made_by": "relaxation in the learned potential PET-OMat", "start_angstrom": {"symbols": ["Cu", "Cu", "Cu", "Cu", "Cu", "Cu", "Cu", "Cu", "Cu", "Cu", "Cu", "Cu", "Cu", "Cu", "Cu", "Cu", "Cu", "Cu", "Cu", "Cu", "Cu", "Cu", "Cu", "Cu", "Cu", "Cu", "Cu", "Cu", "Cu", "Cu", "Cu", "Cu", "Cu", "Cu", "Cu", "Cu", "Cu", "Cu", "Cu", "Cu", "Cu", "Cu", "Cu", "Cu", "Cu", "Cu", "Cu", "Cu", "Cu", "Cu", "Cu", "Cu", "Cu", "Cu", "Cu", "Cu", "Cu", "Cu", "Cu", "Cu", "Cu", "Y", "Cu", "Cu", "Cu", "Cu", "Cu", "Cu", "Cu", "Cu", "Cu", "Cu", "Cu", "Cu", "Cu", "Cu", "Cu", "Cu", "Cu", "Cu", "Cu", "Cu", "Cu", "Cu", "Cu", "Cu", "Cu", "Cu", "Cu", "Cu", "Cu", "Cu", "Cu", "Cu", "Cu", "Cu"], "cell": [[7.587539, 0.0, 0.0], [0.0, 7.587539, 0.0], [0.0, 2.402721, 19.598203]], "positions": [[5.688325, 9.381175, 15.144606], [6.958747, 3.925654, 15.805806], [5.689866, 6.08225, 16.30826], [6.953115, 8.152601, 16.900466], [5.690174, 2.662834, 17.543721], [6.952794, 4.809868, 18.100253], [5.688707, 6.90967, 18.695459], [6.953048, 8.992544, 19.294969], [0.630705, 1.147073, 0.263815], [1.897169, 3.255837, 0.872499], [0.630705, 5.32554, 1.47788], [1.893402, 7.464482, 2.011697], [0.630705, 2.021634, 2.624446], [1.904845, 4.075287, 3.311748], [0.630705, 6.197057, 3.776329], [1.863567, 0.743346, 4.320853], [6.961845, 7.35086, 14.434086], [6.956405, 3.111936, 13.516601], [5.690472, 5.143841, 14.033118], [0.630705, 6.823235, 12.302596], [6.970218, 8.915613, 11.986429], [0.630705, 3.630481, 11.475852], [6.948509, 5.584188, 10.590208], [0.630705, 7.693644, 9.992242], [6.97919, 2.345876, 9.707567], [0.630705, 4.34827, 8.881629], [6.939894, 6.334604, 8.091489], [0.630705, 1.118199, 7.786479], [6.903767, 3.112402, 7.207658], [1.815085, 4.988554, 5.654779], [0.630705, 7.108688, 6.066122], [0.630705, 2.758919, 5.124752], [0.630705, 9.38187, 15.149205], [1.890201, 3.925654, 15.805806], [0.630705, 6.076756, 16.28618], [1.895834, 8.152601, 16.900466], [0.630705, 2.661325, 17.540161], [1.896154, 4.809868, 18.100253], [0.630705, 6.90452, 18.679817], [1.895901, 8.992544, 19.294969], [3.162212, 1.141357, 0.275415], [4.424474, 3.255542, 0.872269], [3.160068, 5.334887, 1.503445], [4.424474, 7.453146, 2.040526], [3.16276, 2.005131, 2.626537], [4.424474, 4.08351, 3.321321], [3.151185, 6.214858, 3.856784], [4.424474, 0.746167, 4.350502], [1.887103, 7.35086, 14.434086], [1.892543, 3.111936, 13.516601], [0.630705, 5.16356, 13.972852], [3.147674, 6.78734, 12.393643], [1.878731, 8.915613, 11.986429], [3.157765, 3.587424, 11.473121], [1.900439, 5.584188, 10.590208], [3.139349, 7.710679, 10.218674], [1.869759, 2.345876, 9.707567], [3.205046, 4.328533, 8.902452], [1.909054, 6.334604, 8.091489], [3.010875, 1.003451, 8.060209], [1.945182, 3.112402, 7.207658], [4.424474, 4.984974, 6.199336], [3.10625, 7.342016, 6.121037], [3.131314, 2.722766, 5.07293], [3.160624, 9.381175, 15.144606], [4.424474, 3.9221, 15.81833], [3.159082, 6.08225, 16.30826], [4.424474, 8.157615, 16.91018], [3.158774, 2.662834, 17.543721], [4.424474, 4.809746, 18.105776], [3.160242, 6.90967, 18.695459], [4.424474, 8.995356, 19.307013], [5.686737, 1.141357, 0.275415], [6.95178, 3.255837, 0.872499], [5.68888, 5.334887, 1.503445], [6.955547, 7.464482, 2.011697], [5.686188, 2.005131, 2.626537], [6.944104, 4.075287, 3.311748], [5.697763, 6.214858, 3.856784], [6.985381, 0.743346, 4.320853], [4.424474, 7.342811, 14.456204], [4.424474, 3.127456, 13.52274], [3.158476, 5.143841, 14.033118], [5.701275, 6.78734, 12.393643], [4.424474, 8.89228, 12.056122], [5.691183, 3.587424, 11.473121], [4.424474, 5.56901, 10.679723], [5.7096, 7.710679, 10.218674], [4.424474, 2.270264, 9.731176], [5.643902, 4.328533, 8.902452], [4.424474, 6.597845, 8.390948], [5.838074, 1.003451, 8.060209], [4.424474, 2.616768, 7.21325], [7.033863, 4.988554, 5.654779], [5.742698, 7.342016, 6.121037], [5.717634, 2.722766, 5.07293]]}, "relaxed_by_dft_angstrom": {"symbols": ["Cu", "Cu", "Cu", "Cu", "Cu", "Cu", "Cu", "Cu", "Cu", "Cu", "Cu", "Cu", "Cu", "Cu", "Cu", "Cu", "Cu", "Cu", "Cu", "Cu", "Cu", "Cu", "Cu", "Cu", "Cu", "Cu", "Cu", "Cu", "Cu", "Cu", "Cu", "Cu", "Cu", "Cu", "Cu", "Cu", "Cu", "Cu", "Cu", "Cu", "Cu", "Cu", "Cu", "Cu", "Cu", "Cu", "Cu", "Cu", "Cu", "Cu", "Cu", "Cu", "Cu", "Cu", "Cu", "Cu", "Cu", "Cu", "Cu", "Cu", "Cu", "Y", "Cu", "Cu", "Cu", "Cu", "Cu", "Cu", "Cu", "Cu", "Cu", "Cu", "Cu", "Cu", "Cu", "Cu", "Cu", "Cu", "Cu", "Cu", "Cu", "Cu", "Cu", "Cu", "Cu", "Cu", "Cu", "Cu", "Cu", "Cu", "Cu", "Cu", "Cu", "Cu", "Cu", "Cu"], "cell": [[7.587539, 0.0, 0.0], [0.0, 7.587539, 0.0], [0.0, 2.402721, 19.598203]], "positions": [[5.689472, 9.388075, 15.141351], [6.959967, 3.929528, 15.802218], [5.689562, 6.083698, 16.309827], [6.952684, 8.156064, 16.897743], [5.691223, 2.665713, 17.538778], [6.951573, 4.811957, 18.102234], [5.687573, 6.910638, 18.694164], [6.952237, 8.992643, 19.292802], [0.630705, 1.144978, 0.259614], [1.896156, 3.254285, 0.874619], [0.630705, 5.325935, 1.473675], [1.893626, 7.465963, 2.009137], [0.630705, 2.018275, 2.62352], [1.905927, 4.074122, 3.307119], [0.630705, 6.195508, 3.773581], [1.862823, 0.738225, 4.319321], [6.961883, 7.349466, 14.444338], [6.958152, 3.120196, 13.51208], [5.689883, 5.150057, 14.036179], [0.630705, 6.837865, 12.305575], [6.970466, 8.925058, 11.976469], [0.630705, 3.615987, 11.457469], [6.948979, 5.583715, 10.601896], [0.630705, 7.692584, 9.996526], [6.97863, 2.336486, 9.69486], [0.630705, 4.347538, 8.894942], [6.937671, 6.334032, 8.105941], [0.630705, 1.105943, 7.791546], [6.904407, 3.112953, 7.214359], [1.809592, 4.978314, 5.639328], [0.630705, 7.099358, 6.069074], [0.630705, 2.757383, 5.119843], [0.630705, 9.388319, 15.150099], [1.888981, 3.929528, 15.802218], [0.630705, 6.075779, 16.286875], [1.896265, 8.156064, 16.897743], [0.630705, 2.662993, 17.537358], [1.897375, 4.811957, 18.102234], [0.630705, 6.905277, 18.676127], [1.896711, 8.992643, 19.292802], [3.16298, 1.14109, 0.273523], [4.424474, 3.253731, 0.871227], [3.161135, 5.33313, 1.499647], [4.424474, 7.45258, 2.043198], [3.164501, 2.001296, 2.627008], [4.424474, 4.078216, 3.316286], [3.147613, 6.214861, 3.850475], [4.424474, 0.743593, 4.358122], [1.887065, 7.349466, 14.444338], [1.890796, 3.120196, 13.51208], [0.630705, 5.171415, 13.971276], [3.14581, 6.800137, 12.399909], [1.878483, 8.925058, 11.976469], [3.155087, 3.577219, 11.461765], [1.89997, 5.583715, 10.601896], [3.136988, 7.708523, 10.218057], [1.870318, 2.336486, 9.69486], [3.204094, 4.326119, 8.920661], [1.911278, 6.334032, 8.105941], [3.02445, 0.998116, 8.052986], [1.944541, 3.112953, 7.214359], [4.424474, 4.990749, 6.210439], [3.091226, 7.340428, 6.119603], [3.128437, 2.720507, 5.073546], [3.159477, 9.388075, 15.141351], [4.424474, 3.922201, 15.811659], [3.159387, 6.083698, 16.309827], [4.424474, 8.163878, 16.908624], [3.157725, 2.665713, 17.538778], [4.424474, 4.80956, 18.101455], [3.161375, 6.910638, 18.694164], [4.424474, 8.999383, 19.305626], [5.685968, 1.14109, 0.273523], [6.952793, 3.254285, 0.874619], [5.687814, 5.33313, 1.499647], [6.955322, 7.465963, 2.009137], [5.684448, 2.001296, 2.627008], [6.943022, 4.074122, 3.307119], [5.701335, 6.214861, 3.850475], [6.986126, 0.738225, 4.319321], [4.424474, 7.34617, 14.463519], [4.424474, 3.133955, 13.515602], [3.159066, 5.150057, 14.036179], [5.703139, 6.800137, 12.399909], [4.424474, 8.897983, 12.049308], [5.693861, 3.577219, 11.461765], [4.424474, 5.568072, 10.697777], [5.711961, 7.708523, 10.218057], [4.424474, 2.260908, 9.733688], [5.644855, 4.326119, 8.920661], [4.424474, 6.585023, 8.414862], [5.824498, 0.998116, 8.052986], [4.424474, 2.632729, 7.236434], [7.039357, 4.978314, 5.639328], [5.757722, 7.340428, 6.119603], [5.720511, 2.720507, 5.073546]]}}, {"cell": "Σ9(221) tilt boundary with one Y", "site": "in place of one Cu, 0.4 Å from site 6, with like sites only 2.53 Å apart, 13 neighbours at 2.62–3.01 Å and the next at 3.60", "energy_from_the_grain_eV": -0.754, "k_mesh": [4, 4, 2], "energy_eV": -633820.7510237499, "stress_GPa": [[-1.0865, -0.0, -0.0], [-0.0, -1.9205, 0.5885], [-0.0, 0.5885, -2.8949]], "total_site_moment_bohr_magnetons": 0.0, "start_made_by": "relaxation in the learned potential PET-OMat", "start_angstrom": {"symbols": ["Cu", "Cu", "Cu", "Cu", "Cu", "Cu", "Cu", "Cu", "Cu", "Cu", "Cu", "Cu", "Cu", "Cu", "Cu", "Cu", "Cu", "Cu", "Cu", "Cu", "Cu", "Cu", "Cu", "Cu", "Cu", "Cu", "Cu", "Cu", "Cu", "Cu", "Cu", "Cu", "Cu", "Cu", "Cu", "Cu", "Cu", "Cu", "Cu", "Cu", "Cu", "Cu", "Cu", "Cu", "Cu", "Cu", "Cu", "Cu", "Cu", "Cu", "Cu", "Cu", "Cu", "Cu", "Cu", "Cu", "Cu", "Cu", "Cu", "Cu", "Cu", "Cu", "Cu", "Cu", "Cu", "Cu", "Cu", "Cu", "Cu", "Cu", "Cu", "Cu", "Cu", "Cu", "Cu", "Cu", "Cu", "Cu", "Cu", "Cu", "Cu", "Cu", "Cu", "Cu", "Cu", "Y", "Cu", "Cu", "Cu", "Cu", "Cu", "Cu", "Cu", "Cu", "Cu", "Cu"], "cell": [[7.587539, 0.0, 0.0], [0.0, 7.587539, 0.0], [0.0, 2.402721, 19.598203]], "positions": [[5.689064, 9.293678, 15.258932], [6.961195, 3.87035, 15.858516], [5.689064, 6.033185, 16.385584], [6.957162, 8.075211, 16.985988], [5.689064, 2.608909, 17.601961], [6.956282, 4.75115, 18.151968], [5.689064, 6.844102, 18.768777], [6.955295, 8.94289, 19.354883], [0.632681, 1.08881, 0.323947], [1.895295, 3.184883, 0.92893], [0.631374, 5.278681, 1.526496], [1.895295, 7.421759, 2.083246], [0.631348, 1.945084, 2.706711], [1.895295, 4.0196, 3.332623], [0.630755, 6.158927, 3.828267], [1.895295, 0.718252, 4.453919], [6.956538, 7.295999, 14.470928], [7.01578, 2.923843, 13.645765], [5.689064, 5.125268, 14.122569], [0.635423, 6.873131, 12.352224], [6.974028, 8.944837, 11.858722], [0.708574, 3.658257, 11.474446], [7.024788, 5.909992, 10.467394], [0.674684, 7.89093, 9.962814], [6.968447, 2.40191, 9.54364], [0.616617, 4.489309, 8.915125], [6.962765, 6.583743, 8.121485], [0.646617, 1.172218, 7.665734], [6.96213, 3.207503, 7.229439], [1.895295, 4.944651, 5.656259], [0.640805, 7.006892, 6.094746], [0.632661, 2.751668, 5.158993], [0.661322, 9.270706, 15.272673], [1.895295, 3.877322, 15.810973], [0.627237, 6.006109, 16.298466], [1.895295, 8.044968, 16.999697], [0.635597, 2.608104, 17.594227], [1.895295, 4.752014, 18.128473], [0.627089, 6.829369, 18.750336], [1.895295, 8.938267, 19.350995], [3.157909, 1.08881, 0.323947], [4.424813, 3.184942, 0.937689], [3.159215, 5.278681, 1.526496], [4.423502, 7.423318, 2.085464], [3.159242, 1.945084, 2.706711], [4.42429, 4.020489, 3.336006], [3.159834, 6.158927, 3.828267], [4.421018, 0.717884, 4.455539], [1.895295, 7.258497, 14.463784], [1.895295, 2.987513, 13.562941], [0.610602, 5.079472, 13.9214], [3.155166, 6.873131, 12.352224], [1.895295, 8.952992, 11.865917], [3.082015, 3.658257, 11.474446], [1.895295, 5.719102, 10.615532], [3.115906, 7.89093, 9.962814], [1.895295, 2.44125, 9.579159], [3.173972, 4.489309, 8.915125], [1.895295, 6.5244, 8.169011], [3.143972, 1.172218, 7.665734], [1.895295, 3.223876, 7.248414], [4.426555, 4.953968, 5.662368], [3.149784, 7.006892, 6.094746], [3.157928, 2.751668, 5.158993], [3.129267, 9.270706, 15.272673], [4.416933, 3.87035, 15.858516], [3.163352, 6.006109, 16.298466], [4.420967, 8.075211, 16.985988], [3.154993, 2.608104, 17.594227], [4.421847, 4.75115, 18.151968], [3.1635, 6.829369, 18.750336], [4.422833, 8.94289, 19.354883], [5.689064, 1.088991, 0.330781], [6.953315, 3.184942, 0.937689], [5.689064, 5.282366, 1.53415], [6.954627, 7.423318, 2.085464], [5.689064, 1.944859, 2.712869], [6.953838, 4.020489, 3.336006], [5.689064, 6.161684, 3.829917], [6.95711, 0.717884, 4.455539], [4.42159, 7.295999, 14.470928], [4.362348, 2.923843, 13.645765], [3.179987, 5.079472, 13.9214], [5.689064, 6.854884, 12.358387], [4.4041, 8.944837, 11.858722], [5.689064, 3.943242, 11.57472], [4.35334, 5.909992, 10.467394], [5.689064, 7.897357, 9.981007], [4.409681, 2.40191, 9.54364], [5.689064, 4.562108, 8.797726], [4.415363, 6.583743, 8.121485], [5.689064, 1.17913, 7.668777], [4.415998, 3.207503, 7.229439], [6.951573, 4.953968, 5.662368], [5.689064, 7.017652, 6.088493], [5.689064, 2.750947, 5.159504]]}, "relaxed_by_dft_angstrom": {"symbols": ["Cu", "Cu", "Cu", "Cu", "Cu", "Cu", "Cu", "Cu", "Cu", "Cu", "Cu", "Cu", "Cu", "Cu", "Cu", "Cu", "Cu", "Cu", "Cu", "Cu", "Cu", "Cu", "Cu", "Cu", "Cu", "Cu", "Cu", "Cu", "Cu", "Cu", "Cu", "Cu", "Cu", "Cu", "Cu", "Cu", "Cu", "Cu", "Cu", "Cu", "Cu", "Cu", "Cu", "Cu", "Cu", "Cu", "Cu", "Cu", "Cu", "Cu", "Cu", "Cu", "Cu", "Cu", "Cu", "Cu", "Cu", "Cu", "Cu", "Cu", "Cu", "Cu", "Cu", "Cu", "Cu", "Cu", "Cu", "Cu", "Cu", "Cu", "Cu", "Cu", "Cu", "Cu", "Cu", "Cu", "Cu", "Cu", "Cu", "Cu", "Cu", "Cu", "Cu", "Cu", "Cu", "Y", "Cu", "Cu", "Cu", "Cu", "Cu", "Cu", "Cu", "Cu", "Cu", "Cu"], "cell": [[7.587539, 0.0, 0.0], [0.0, 7.587539, 0.0], [0.0, 2.402721, 19.598203]], "positions": [[5.689064, 9.294912, 15.258786], [6.962302, 3.868692, 15.857641], [5.689064, 6.036239, 16.393717], [6.958046, 8.080011, 16.986403], [5.689064, 2.610153, 17.598775], [6.954832, 4.752854, 18.15402], [5.689064, 6.848701, 18.770934], [6.955908, 8.946203, 19.355889], [0.631978, 1.088226, 0.32357], [1.895295, 3.184313, 0.931432], [0.632425, 5.277758, 1.521589], [1.895295, 7.422249, 2.085149], [0.631963, 1.94166, 2.709789], [1.895295, 4.018809, 3.330581], [0.631013, 6.157938, 3.82721], [1.895295, 0.711212, 4.459358], [6.957473, 7.290597, 14.483883], [7.021528, 2.918316, 13.648835], [5.689064, 5.132627, 14.1391], [0.633445, 6.877871, 12.354051], [6.979324, 8.952345, 11.850134], [0.714326, 3.636107, 11.452931], [7.02637, 5.922707, 10.464691], [0.674282, 7.894115, 9.963411], [6.969155, 2.404205, 9.537023], [0.61551, 4.487794, 8.92448], [6.958041, 6.590851, 8.126923], [0.64491, 1.167796, 7.664537], [6.962652, 3.210707, 7.228069], [1.895295, 4.934928, 5.644841], [0.641679, 6.992569, 6.099197], [0.631809, 2.751537, 5.1538], [0.664545, 9.271653, 15.275234], [1.895295, 3.879231, 15.807223], [0.627319, 6.004769, 16.301973], [1.895295, 8.045578, 17.001075], [0.636431, 2.609796, 17.591508], [1.895295, 4.754603, 18.131733], [0.626241, 6.829789, 18.748093], [1.895295, 8.940741, 19.350936], [3.158611, 1.088226, 0.32357], [4.426225, 3.182553, 0.939139], [3.158165, 5.277758, 1.521589], [4.42306, 7.422786, 2.08787], [3.158626, 1.94166, 2.709789], [4.424148, 4.020315, 3.329091], [3.159576, 6.157938, 3.82721], [4.419636, 0.711551, 4.457247], [1.895295, 7.248696, 14.472017], [1.895295, 3.000381, 13.557449], [0.605419, 5.081895, 13.923936], [3.157145, 6.877871, 12.354051], [1.895295, 8.953894, 11.864926], [3.076264, 3.636107, 11.452931], [1.895295, 5.716859, 10.625712], [3.116308, 7.894115, 9.963411], [1.895295, 2.430511, 9.564735], [3.175079, 4.487794, 8.92448], [1.895295, 6.523962, 8.182222], [3.145679, 1.167796, 7.664537], [1.895295, 3.2233, 7.249001], [4.428053, 4.946243, 5.64723], [3.148911, 6.992569, 6.099197], [3.15878, 2.751537, 5.1538], [3.126045, 9.271653, 15.275234], [4.415827, 3.868692, 15.857641], [3.16327, 6.004769, 16.301973], [4.420082, 8.080011, 16.986403], [3.154159, 2.609796, 17.591508], [4.423297, 4.752854, 18.15402], [3.164349, 6.829789, 18.748093], [4.42222, 8.946203, 19.355889], [5.689064, 1.086366, 0.330951], [6.951904, 3.182553, 0.939139], [5.689064, 5.283208, 1.532892], [6.955069, 7.422786, 2.08787], [5.689064, 1.939671, 2.716695], [6.953981, 4.020315, 3.329091], [5.689064, 6.162752, 3.829586], [6.958492, 0.711551, 4.457247], [4.420656, 7.290597, 14.483883], [4.356601, 2.918316, 13.648835], [3.18517, 5.081895, 13.923936], [5.689064, 6.879521, 12.364422], [4.398804, 8.952345, 11.850134], [5.689064, 3.965815, 11.591412], [4.351758, 5.922707, 10.464691], [5.689064, 7.906181, 9.978886], [4.408973, 2.404205, 9.537023], [5.689064, 4.564518, 8.794179], [4.420087, 6.590851, 8.126923], [5.689064, 1.182573, 7.668658], [4.415476, 3.210707, 7.228069], [6.950076, 4.946243, 5.64723], [5.689064, 7.009881, 6.090453], [5.689064, 2.752299, 5.15219]]}}, {"cell": "clean Σ5(100) twist boundary", "dft_version": "0.2.0", "k_mesh": [4, 4, 2], "energy_eV": -663116.5369925527, "stress_GPa": [[1.9178, -0.0, -0.0], [-0.0, 1.9178, -0.0], [-0.0, -0.0, 0.3681]], "total_site_moment_bohr_magnetons": 0.0, "start_made_by": "relaxation in the learned potential PET-OMat", "start_angstrom": {"symbols": ["Cu", "Cu", "Cu", "Cu", "Cu", "Cu", "Cu", "Cu", "Cu", "Cu", "Cu", "Cu", "Cu", "Cu", "Cu", "Cu", "Cu", "Cu", "Cu", "Cu", "Cu", "Cu", "Cu", "Cu", "Cu", "Cu", "Cu", "Cu", "Cu", "Cu", "Cu", "Cu", "Cu", "Cu", "Cu", "Cu", "Cu", "Cu", "Cu", "Cu", "Cu", "Cu", "Cu", "Cu", "Cu", "Cu", "Cu", "Cu", "Cu", "Cu", "Cu", "Cu", "Cu", "Cu", "Cu", "Cu", "Cu", "Cu", "Cu", "Cu", "Cu", "Cu", "Cu", "Cu", "Cu", "Cu", "Cu", "Cu", "Cu", "Cu", "Cu", "Cu", "Cu", "Cu", "Cu", "Cu", "Cu", "Cu", "Cu", "Cu", "Cu", "Cu", "Cu", "Cu", "Cu", "Cu", "Cu", "Cu", "Cu", "Cu", "Cu", "Cu", "Cu", "Cu", "Cu", "Cu", "Cu", "Cu", "Cu", "Cu"], "cell": [[7.587539, -2.52918, 0.0], [2.52918, 7.587539, 0.0], [0.0, 0.0, 18.470154]], "positions": [[7.261656, 2.404228, 14.941692], [2.287667, 2.34322, 14.941692], [2.275986, 4.945088, 14.718425], [9.851844, 5.017777, 14.941692], [7.407034, -0.10159, 14.941692], [8.618643, 3.662441, 16.676034], [3.520868, 3.698556, 16.676034], [6.051698, 1.131611, 16.676034], [1.011396, 1.151319, 16.74681], [8.616992, 1.171027, 16.676034], [9.851674, 4.936952, 0.010568], [7.326209, -0.10142, 0.010568], [7.342481, 2.404058, 0.010568], [2.287837, 2.424045, 0.010568], [2.275986, 4.945088, 0.010568], [1.011396, 1.151319, 1.74448], [8.616992, 1.171027, 1.815255], [8.618643, 3.662441, 1.815255], [3.520868, 3.698556, 1.815255], [6.051698, 1.131611, 1.815255], [2.287667, 2.34322, 3.549598], [2.275986, 4.945088, 3.772865], [4.793484, 2.488598, 3.549598], [7.407034, -0.10159, 3.549598], [7.261656, 2.404228, 3.549598], [8.144241, 2.110033, 12.784675], [2.581862, 3.225805, 12.784675], [9.557648, 4.135192, 12.784675], [6.524449, 0.192605, 12.784675], [1.011396, 1.151319, 13.007942], [2.275986, 4.945088, 10.979556], [4.32593, 3.430202, 11.050332], [6.320052, 1.936674, 11.050332], [8.348638, 0.365964, 11.050332], [7.81358, 3.930795, 11.050332], [6.58921, 0.144246, 9.245645], [1.011396, 1.151319, 9.245645], [8.07948, 2.158392, 9.245645], [2.533503, 3.161043, 9.245645], [9.606008, 4.199954, 9.245645], [8.348638, 0.365964, 7.440958], [2.755221, 1.401616, 7.440958], [2.275986, 4.945088, 7.511734], [4.32593, 3.430202, 7.440958], [6.320052, 1.936674, 7.440958], [2.581862, 3.225805, 5.706615], [9.557648, 4.135192, 5.706615], [6.524449, 0.192605, 5.706615], [1.011396, 1.151319, 5.483348], [8.144241, 2.110033, 5.706615], [2.203297, -0.124952, 14.941692], [7.346026, 4.872399, 14.941692], [4.805165, -0.113271, 14.718425], [4.793484, 2.488598, 14.941692], [4.877854, 4.956769, 14.941692], [3.560284, 1.133261, 16.676034], [6.050047, -1.359803, 16.676034], [3.522518, 6.18997, 16.676034], [6.069755, 3.680498, 16.74681], [6.087813, 6.229386, 16.676034], [4.793315, 2.407773, 0.010568], [4.797029, 4.956939, 0.010568], [2.284122, -0.125121, 0.010568], [7.346196, 4.953224, 0.010568], [4.805165, -0.113271, 0.010568], [6.069755, 3.680498, 1.74448], [6.087813, 6.229386, 1.815255], [3.560284, 1.133261, 1.815255], [6.050047, -1.359803, 1.815255], [3.522518, 6.18997, 1.815255], [7.346026, 4.872399, 3.549598], [4.805165, -0.113271, 3.772865], [9.851844, 5.017777, 3.549598], [4.877854, 4.956769, 3.549598], [2.203297, -0.124952, 3.549598], [3.085882, -0.419147, 12.784675], [7.640221, 5.754985, 12.784675], [4.499289, 1.606012, 12.784675], [3.995269, 5.250964, 12.784675], [6.069755, 3.680498, 13.007942], [4.805165, -0.113271, 10.979556], [6.85511, -1.628157, 11.050332], [3.790872, 6.995033, 11.050332], [5.819459, 5.424323, 11.050332], [2.755221, 1.401616, 11.050332], [4.060031, 5.202605, 9.245645], [6.069755, 3.680498, 9.245645], [3.021121, -0.370788, 9.245645], [7.591862, 5.690223, 9.245645], [4.547649, 1.670774, 9.245645], [5.819459, 5.424323, 7.440958], [7.81358, 3.930795, 7.440958], [4.805165, -0.113271, 7.511734], [6.85511, -1.628157, 7.440958], [3.790872, 6.995033, 7.440958], [7.640221, 5.754985, 5.706615], [4.499289, 1.606012, 5.706615], [3.995269, 5.250964, 5.706615], [6.069755, 3.680498, 5.483348], [3.085882, -0.419147, 5.706615]]}, "relaxed_by_dft_angstrom": {"symbols": ["Cu", "Cu", "Cu", "Cu", "Cu", "Cu", "Cu", "Cu", "Cu", "Cu", "Cu", "Cu", "Cu", "Cu", "Cu", "Cu", "Cu", "Cu", "Cu", "Cu", "Cu", "Cu", "Cu", "Cu", "Cu", "Cu", "Cu", "Cu", "Cu", "Cu", "Cu", "Cu", "Cu", "Cu", "Cu", "Cu", "Cu", "Cu", "Cu", "Cu", "Cu", "Cu", "Cu", "Cu", "Cu", "Cu", "Cu", "Cu", "Cu", "Cu", "Cu", "Cu", "Cu", "Cu", "Cu", "Cu", "Cu", "Cu", "Cu", "Cu", "Cu", "Cu", "Cu", "Cu", "Cu", "Cu", "Cu", "Cu", "Cu", "Cu", "Cu", "Cu", "Cu", "Cu", "Cu", "Cu", "Cu", "Cu", "Cu", "Cu", "Cu", "Cu", "Cu", "Cu", "Cu", "Cu", "Cu", "Cu", "Cu", "Cu", "Cu", "Cu", "Cu", "Cu", "Cu", "Cu", "Cu", "Cu", "Cu", "Cu"], "cell": [[7.587539, -2.52918, 0.0], [2.52918, 7.587539, 0.0], [0.0, 0.0, 18.470154]], "positions": [[7.261656, 2.404228, 14.941692], [2.287667, 2.34322, 14.941692], [2.275986, 4.945088, 14.718425], [9.851844, 5.017777, 14.941692], [7.407034, -0.10159, 14.941692], [8.618643, 3.662441, 16.676035], [3.520868, 3.698556, 16.676035], [6.051698, 1.131611, 16.676035], [1.011396, 1.151319, 16.74681], [8.616992, 1.171027, 16.676035], [9.851674, 4.936952, 0.010568], [7.326209, -0.10142, 0.010568], [7.342481, 2.404058, 0.010568], [2.287836, 2.424045, 0.010568], [2.275986, 4.945088, 0.010568], [1.011396, 1.151319, 1.744479], [8.616992, 1.171027, 1.815255], [8.618643, 3.662441, 1.815255], [3.520868, 3.698556, 1.815255], [6.051698, 1.131611, 1.815255], [2.287667, 2.34322, 3.549598], [2.275986, 4.945088, 3.772865], [4.793484, 2.488598, 3.549598], [7.407034, -0.10159, 3.549598], [7.261656, 2.404228, 3.549598], [8.144241, 2.110032, 12.784675], [2.581862, 3.225805, 12.784675], [9.557649, 4.135192, 12.784675], [6.524449, 0.192605, 12.784675], [1.011396, 1.151319, 13.007942], [2.275986, 4.945088, 10.979556], [4.32593, 3.430202, 11.050332], [6.320052, 1.936674, 11.050332], [8.348638, 0.365964, 11.050332], [7.81358, 3.930795, 11.050332], [6.58921, 0.144246, 9.245645], [1.011396, 1.151319, 9.245645], [8.07948, 2.158392, 9.245645], [2.533503, 3.161043, 9.245645], [9.606008, 4.199954, 9.245645], [8.348638, 0.365964, 7.440958], [2.755221, 1.401616, 7.440958], [2.275986, 4.945088, 7.511733], [4.32593, 3.430202, 7.440958], [6.320052, 1.936674, 7.440958], [2.581862, 3.225805, 5.706615], [9.557649, 4.135192, 5.706615], [6.524449, 0.192605, 5.706615], [1.011396, 1.151319, 5.483348], [8.144241, 2.110032, 5.706615], [2.203297, -0.124952, 14.941692], [7.346026, 4.872399, 14.941692], [4.805165, -0.113271, 14.718425], [4.793484, 2.488598, 14.941692], [4.877854, 4.956769, 14.941692], [3.560283, 1.133261, 16.676035], [6.050047, -1.359803, 16.676035], [3.522518, 6.18997, 16.676035], [6.069755, 3.680498, 16.74681], [6.087813, 6.229386, 16.676035], [4.793315, 2.407773, 0.010568], [4.797029, 4.956939, 0.010568], [2.284122, -0.125122, 0.010568], [7.346196, 4.953224, 0.010568], [4.805165, -0.113271, 0.010568], [6.069755, 3.680498, 1.744479], [6.087813, 6.229386, 1.815255], [3.560283, 1.133261, 1.815255], [6.050047, -1.359803, 1.815255], [3.522518, 6.18997, 1.815255], [7.346026, 4.872399, 3.549598], [4.805165, -0.113271, 3.772865], [9.851844, 5.017777, 3.549598], [4.877854, 4.956769, 3.549598], [2.203297, -0.124952, 3.549598], [3.085882, -0.419147, 12.784675], [7.640221, 5.754985, 12.784675], [4.499289, 1.606012, 12.784675], [3.995269, 5.250964, 12.784675], [6.069755, 3.680498, 13.007942], [4.805165, -0.113271, 10.979556], [6.85511, -1.628158, 11.050332], [3.790872, 6.995033, 11.050332], [5.819459, 5.424323, 11.050332], [2.755221, 1.401616, 11.050332], [4.060031, 5.202605, 9.245645], [6.069755, 3.680498, 9.245645], [3.02112, -0.370788, 9.245645], [7.591862, 5.690223, 9.245645], [4.547648, 1.670774, 9.245645], [5.819459, 5.424323, 7.440958], [7.81358, 3.930795, 7.440958], [4.805165, -0.113271, 7.511733], [6.85511, -1.628158, 7.440958], [3.790872, 6.995033, 7.440958], [7.640221, 5.754985, 5.706615], [4.499289, 1.606012, 5.706615], [3.995269, 5.250964, 5.706615], [6.069755, 3.680498, 5.483348], [3.085882, -0.419147, 5.706615]]}}, {"cell": "Σ5(100) twist boundary with one Y", "site": "in place of one Cu, 0.2 Å from site 4, 12 neighbours at 2.76–2.82 Å and the next at 3.39", "energy_from_the_grain_eV": -1.344, "k_mesh": [4, 4, 2], "energy_eV": -660345.5353119356, "stress_GPa": [[-0.4815, 0.0, 0.0], [0.0, -0.4815, -0.0], [0.0, -0.0, -1.7166]], "total_site_moment_bohr_magnetons": 0.0, "start_made_by": "relaxation in the learned potential PET-OMat", "start_angstrom": {"symbols": ["Cu", "Cu", "Cu", "Cu", "Cu", "Cu", "Cu", "Cu", "Cu", "Cu", "Cu", "Cu", "Cu", "Cu", "Cu", "Cu", "Cu", "Cu", "Cu", "Cu", "Cu", "Cu", "Cu", "Cu", "Cu", "Cu", "Cu", "Cu", "Cu", "Cu", "Cu", "Cu", "Cu", "Cu", "Cu", "Cu", "Cu", "Cu", "Cu", "Cu", "Cu", "Cu", "Cu", "Cu", "Cu", "Cu", "Cu", "Cu", "Cu", "Cu", "Cu", "Cu", "Cu", "Cu", "Cu", "Cu", "Cu", "Cu", "Cu", "Cu", "Cu", "Cu", "Cu", "Cu", "Cu", "Cu", "Cu", "Cu", "Cu", "Cu", "Cu", "Cu", "Cu", "Cu", "Cu", "Cu", "Cu", "Cu", "Cu", "Cu", "Cu", "Cu", "Cu", "Cu", "Cu", "Cu", "Cu", "Cu", "Cu", "Cu", "Cu", "Cu", "Y", "Cu", "Cu", "Cu", "Cu", "Cu", "Cu", "Cu"], "cell": [[7.587539, -2.52918, 0.0], [2.52918, 7.587539, 0.0], [0.0, 0.0, 18.470154]], "positions": [[7.252464, 2.415223, 14.986999], [2.280857, 2.336779, 14.986999], [2.276703, 4.948557, 14.764936], [9.860088, 5.031155, 14.986999], [7.405081, -0.088991, 14.975062], [8.623472, 3.668714, 16.697275], [3.517474, 3.699221, 16.697275], [6.047035, 1.133481, 16.700743], [1.012113, 1.154788, 16.767812], [8.614906, 1.178607, 16.697275], [9.857742, 4.941879, 0.01169], [7.328549, -0.097799, 0.0164], [7.34174, 2.412877, 0.01169], [2.283203, 2.426055, 0.01169], [2.276703, 4.948557, 0.018263], [1.012113, 1.154788, 1.751705], [8.607785, 1.174487, 1.797429], [8.619352, 3.675834, 1.797429], [3.521594, 3.6921, 1.797429], [6.065982, 1.15127, 1.798859], [2.25298, 2.396973, 3.496702], [2.276703, 4.948557, 3.751488], [4.781972, 2.485119, 3.592239], [7.400804, -0.085891, 3.592239], [7.312658, 2.443101, 3.496702], [8.149631, 2.093091, 12.859044], [2.60299, 3.233946, 12.859044], [9.537956, 4.133989, 12.859044], [6.518375, 0.189066, 12.825991], [1.012113, 1.154788, 13.064642], [2.276703, 4.948557, 11.053368], [4.319473, 3.454186, 11.14306], [6.32768, 1.944463, 11.119347], [8.369871, 0.376607, 11.14306], [7.821472, 3.913749, 11.14306], [6.63946, 0.171959, 9.344924], [1.012113, 1.154788, 9.358199], [8.100731, 2.20107, 9.301175], [2.495011, 3.185046, 9.301175], [9.645935, 4.182889, 9.301175], [8.147846, 0.470123, 7.388459], [2.520172, 1.491921, 7.505071], [2.276703, 4.948557, 7.544643], [4.225957, 3.232161, 7.388459], [6.407606, 2.175908, 7.505071], [2.39192, 3.254365, 5.711133], [9.749026, 4.113569, 5.711133], [6.088124, 1.175195, 5.245089], [1.012113, 1.154788, 5.474869], [8.17005, 2.304161, 5.711133], [2.206684, -0.130613, 14.975062], [7.355874, 4.878538, 14.975062], [4.805883, -0.109802, 14.751659], [4.785072, 2.489396, 14.975062], [4.888482, 4.952711, 14.986999], [3.5626, 1.13135, 16.700743], [6.049166, -1.350955, 16.700743], [3.52604, 6.189328, 16.697275], [6.070473, 3.683967, 16.767812], [6.09391, 6.234454, 16.700743], [4.79388, 2.412864, 0.0164], [4.799205, 4.955057, 0.01169], [2.283217, -0.121805, 0.0164], [7.347066, 4.955071, 0.0164], [4.805883, -0.109802, 0.032723], [6.070473, 3.683967, 1.751705], [6.074964, 6.216665, 1.798859], [3.544811, 1.150297, 1.798859], [6.066955, -1.369901, 1.798859], [3.53316, 6.193448, 1.797429], [7.358974, 4.882815, 3.592239], [4.805883, -0.109802, 3.563413], [9.887966, 4.970962, 3.496702], [4.828288, 4.924834, 3.496702], [2.210961, -0.133713, 3.592239], [3.093391, -0.40867, 12.825991], [7.633931, 5.765245, 12.825991], [4.507015, 1.60269, 12.825991], [3.991315, 5.274844, 12.859044], [6.070473, 3.683967, 13.064642], [4.805883, -0.109802, 11.006422], [6.860148, -1.631599, 11.119347], [3.771075, 6.991327, 11.14306], [5.813266, 5.423471, 11.119347], [2.751617, 1.411995, 11.119347], [4.040215, 5.166865, 9.301175], [6.070473, 3.683967, 9.358199], [2.972306, -0.391563, 9.344924], [7.616824, 5.64416, 9.344924], [4.524122, 1.723775, 9.344924], [5.73334, 5.192026, 7.505071], [7.914988, 4.135774, 7.388459], [4.805883, -0.109802, 7.299784], [7.091593, -1.711525, 7.505071], [3.9931, 6.897811, 7.388459], [8.62006, 6.195495, 5.245089], [3.520886, 1.172439, 5.245089], [3.970895, 5.063774, 5.711133], [6.070473, 3.683967, 5.474869], [3.523641, -1.394799, 5.245089]]}, "relaxed_by_dft_angstrom": {"symbols": ["Cu", "Cu", "Cu", "Cu", "Cu", "Cu", "Cu", "Cu", "Cu", "Cu", "Cu", "Cu", "Cu", "Cu", "Cu", "Cu", "Cu", "Cu", "Cu", "Cu", "Cu", "Cu", "Cu", "Cu", "Cu", "Cu", "Cu", "Cu", "Cu", "Cu", "Cu", "Cu", "Cu", "Cu", "Cu", "Cu", "Cu", "Cu", "Cu", "Cu", "Cu", "Cu", "Cu", "Cu", "Cu", "Cu", "Cu", "Cu", "Cu", "Cu", "Cu", "Cu", "Cu", "Cu", "Cu", "Cu", "Cu", "Cu", "Cu", "Cu", "Cu", "Cu", "Cu", "Cu", "Cu", "Cu", "Cu", "Cu", "Cu", "Cu", "Cu", "Cu", "Cu", "Cu", "Cu", "Cu", "Cu", "Cu", "Cu", "Cu", "Cu", "Cu", "Cu", "Cu", "Cu", "Cu", "Cu", "Cu", "Cu", "Cu", "Cu", "Cu", "Y", "Cu", "Cu", "Cu", "Cu", "Cu", "Cu", "Cu"], "cell": [[7.587539, -2.52918, 0.0], [2.52918, 7.587539, 0.0], [0.0, 0.0, 18.470154]], "positions": [[7.254067, 2.413793, 14.986082], [2.282287, 2.338382, 14.986082], [2.276703, 4.948557, 14.76592], [9.858658, 5.029552, 14.986082], [7.404605, -0.091982, 14.979074], [8.620305, 3.667578, 16.695626], [3.52064, 3.700357, 16.695626], [6.046839, 1.135189, 16.702489], [1.012113, 1.154788, 16.770685], [8.616042, 1.17544, 16.695626], [9.855993, 4.940996, 0.008716], [7.32847, -0.095736, 0.017494], [7.342624, 2.411128, 0.008716], [2.284953, 2.426939, 0.008716], [2.276703, 4.948557, 0.013564], [1.012113, 1.154788, 1.746972], [8.6088, 1.17505, 1.792135], [8.619915, 3.67482, 1.792135], [3.521031, 3.693115, 1.792135], [6.06655, 1.152274, 1.797931], [2.252578, 2.402308, 3.49296], [2.276703, 4.948557, 3.748202], [4.787476, 2.48086, 3.578981], [7.396545, -0.091395, 3.578981], [7.317993, 2.443503, 3.49296], [8.150296, 2.093681, 12.86109], [2.6024, 3.234611, 12.86109], [9.538546, 4.133324, 12.86109], [6.518651, 0.190406, 12.8321], [1.012113, 1.154788, 13.060811], [2.276703, 4.948557, 11.04991], [4.315561, 3.45599, 11.147158], [6.324966, 1.942598, 11.125468], [8.371675, 0.38052, 11.147158], [7.825385, 3.911944, 11.147158], [6.645367, 0.176193, 9.355405], [1.012113, 1.154788, 9.366694], [8.096282, 2.20733, 9.301553], [2.488751, 3.180597, 9.301553], [9.652195, 4.187338, 9.301553], [8.139666, 0.484465, 7.39589], [2.497321, 1.491311, 7.501411], [2.276703, 4.948557, 7.550415], [4.211616, 3.223981, 7.39589], [6.406996, 2.198759, 7.501411], [2.377544, 3.25539, 5.71397], [9.763402, 4.112544, 5.71397], [6.099197, 1.177942, 5.233783], [1.012113, 1.154788, 5.46327], [8.171075, 2.318537, 5.71397], [2.20716, -0.127623, 14.979074], [7.352883, 4.879014, 14.979074], [4.805883, -0.109802, 14.755707], [4.788062, 2.48892, 14.979074], [4.886878, 4.954141, 14.986082], [3.560892, 1.131154, 16.702489], [6.050874, -1.350759, 16.702489], [3.524904, 6.192494, 16.695626], [6.070473, 3.683967, 16.770685], [6.094106, 6.232746, 16.702489], [4.791817, 2.412785, 0.017494], [4.798322, 4.956807, 0.008716], [2.283295, -0.123868, 0.017494], [7.349129, 4.955149, 0.017494], [4.805883, -0.109802, 0.033739], [6.070473, 3.683967, 1.746972], [6.074395, 6.215661, 1.797931], [3.543807, 1.150865, 1.797931], [6.067959, -1.37047, 1.797931], [3.532146, 6.192885, 1.792135], [7.35347, 4.887075, 3.578981], [4.805883, -0.109802, 3.565156], [9.888368, 4.965627, 3.49296], [4.822953, 4.924432, 3.49296], [2.215221, -0.128209, 3.578981], [3.093114, -0.410011, 12.8321], [7.635271, 5.764968, 12.8321], [4.505674, 1.602966, 12.8321], [3.99065, 5.274254, 12.86109], [6.070473, 3.683967, 13.060811], [4.805883, -0.109802, 11.011332], [6.858283, -1.628886, 11.125468], [3.76927, 6.987415, 11.147158], [5.815979, 5.425336, 11.125468], [2.753482, 1.409281, 11.125468], [4.044664, 5.160605, 9.301553], [6.070473, 3.683967, 9.366694], [2.966398, -0.395797, 9.355405], [7.621058, 5.638252, 9.355405], [4.519888, 1.729682, 9.355405], [5.733949, 5.169175, 7.501411], [7.92933, 4.143953, 7.39589], [4.805883, -0.109802, 7.299861], [7.114444, -1.710916, 7.501411], [4.001279, 6.88347, 7.39589], [8.622807, 6.184422, 5.233783], [3.518138, 1.183512, 5.233783], [3.96987, 5.049398, 5.71397], [6.070473, 3.683967, 5.46327], [3.512568, -1.397547, 5.233783]]}}, {"cell": "Σ5(100) twist boundary with one Y", "site": "in place of one Cu, 0.0 Å from site 2, 12 neighbours at 2.75–2.84 Å and the next at 3.38", "energy_from_the_grain_eV": -1.339, "k_mesh": [4, 4, 2], "energy_eV": -660345.5249431377, "stress_GPa": [[0.0215, 0.0, 0.0], [0.0, 0.0215, -0.0], [0.0, -0.0, -1.7916]], "total_site_moment_bohr_magnetons": 0.0, "start_made_by": "relaxation in the learned potential PET-OMat", "start_angstrom": {"symbols": ["Cu", "Cu", "Cu", "Cu", "Cu", "Cu", "Cu", "Cu", "Cu", "Cu", "Cu", "Cu", "Cu", "Cu", "Cu", "Cu", "Cu", "Cu", "Cu", "Cu", "Cu", "Y", "Cu", "Cu", "Cu", "Cu", "Cu", "Cu", "Cu", "Cu", "Cu", "Cu", "Cu", "Cu", "Cu", "Cu", "Cu", "Cu", "Cu", "Cu", "Cu", "Cu", "Cu", "Cu", "Cu", "Cu", "Cu", "Cu", "Cu", "Cu", "Cu", "Cu", "Cu", "Cu", "Cu", "Cu", "Cu", "Cu", "Cu", "Cu", "Cu", "Cu", "Cu", "Cu", "Cu", "Cu", "Cu", "Cu", "Cu", "Cu", "Cu", "Cu", "Cu", "Cu", "Cu", "Cu", "Cu", "Cu", "Cu", "Cu", "Cu", "Cu", "Cu", "Cu", "Cu", "Cu", "Cu", "Cu", "Cu", "Cu", "Cu", "Cu", "Cu", "Cu", "Cu", "Cu", "Cu", "Cu", "Cu", "Cu"], "cell": [[7.587539, -2.52918, 0.0], [2.52918, 7.587539, 0.0], [0.0, 0.0, 18.470154]], "positions": [[7.262538, 2.406418, 14.929079], [2.289662, 2.346854, 14.929079], [2.276703, 4.948557, 14.715047], [9.851283, 5.021081, 14.929079], [7.415991, -0.09887, 14.921488], [8.621888, 3.666816, 16.655069], [3.519057, 3.701119, 16.655069], [6.050997, 1.126804, 16.63217], [1.012113, 1.154788, 16.711742], [8.616804, 1.177023, 16.655069], [9.856769, 4.961878, -0.041949], [7.301405, -0.108065, -0.049826], [7.321741, 2.411904, -0.041949], [2.284176, 2.406056, -0.041949], [2.276703, 4.948557, -0.011171], [1.012113, 1.154788, 1.707427], [8.563388, 1.140992, 1.696933], [8.585857, 3.720231, 1.696933], [3.555088, 3.647704, 1.696933], [6.017843, 1.153101, 1.794818], [2.240447, 2.135223, 3.59531], [2.276703, 4.948557, 3.786533], [4.630211, 2.518175, 3.568481], [7.43386, 0.065869, 3.568481], [7.050908, 2.455634, 3.59531], [8.14955, 2.112274, 12.788879], [2.583806, 3.233865, 12.788879], [9.557139, 4.134069, 12.788879], [6.523385, 0.203804, 12.785357], [1.012113, 1.154788, 13.007884], [2.276703, 4.948557, 10.992475], [4.322304, 3.436945, 11.066998], [6.321722, 1.949324, 11.073505], [8.35263, 0.373776, 11.066998], [7.818641, 3.930989, 11.066998], [6.588791, 0.157291, 9.298815], [1.012113, 1.154788, 9.283604], [8.088949, 2.161691, 9.26519], [2.534389, 3.173264, 9.26519], [9.606556, 4.194671, 9.26519], [8.344652, 0.357837, 7.492475], [2.778463, 1.375177, 7.521921], [2.276703, 4.948557, 7.489908], [4.338244, 3.428968, 7.492475], [6.290862, 1.917617, 7.521921], [2.579773, 3.119094, 5.804272], [9.561172, 4.248841, 5.804272], [6.519482, 0.156757, 5.739593], [1.012113, 1.154788, 5.563], [8.034779, 2.116307, 5.804272], [2.195774, -0.120734, 14.921488], [7.345994, 4.867628, 14.921488], [4.805882, -0.109802, 14.698914], [4.794951, 2.500307, 14.921488], [4.878407, 4.961517, 14.929079], [3.569276, 1.135312, 16.63217], [6.042489, -1.354917, 16.63217], [3.524141, 6.190911, 16.655069], [6.070472, 3.683967, 16.711742], [6.089948, 6.24113, 16.63217], [4.804145, 2.38572, -0.049826], [4.819204, 4.95603, -0.041949], [2.31036, -0.111539, -0.049826], [7.3368, 4.982215, -0.049826], [4.805882, -0.109802, -0.020256], [6.070472, 3.683967, 1.707427], [6.123102, 6.214833, 1.794818], [3.542979, 1.102159, 1.794818], [6.068786, -1.321763, 1.794818], [3.577557, 6.226942, 1.696933], [7.510734, 4.84976, 3.568481], [4.805882, -0.109802, 3.775111], [9.900498, 5.232711, 3.59531], [5.090037, 4.912301, 3.59531], [2.177905, -0.285474, 3.568481], [3.08838, -0.423409, 12.785357], [7.648669, 5.760234, 12.785357], [4.492276, 1.6077, 12.785357], [3.991395, 5.25566, 12.788879], [6.070472, 3.683967, 13.007884], [4.805882, -0.109802, 11.003175], [6.865009, -1.625642, 11.073505], [3.788315, 6.994158, 11.066998], [5.819223, 5.41861, 11.073505], [2.746756, 1.406038, 11.073505], [4.051996, 5.206243, 9.26519], [6.070472, 3.683967, 9.283604], [3.022974, -0.376895, 9.298815], [7.602156, 5.694828, 9.298815], [4.538789, 1.673106, 9.298815], [5.850083, 5.450317, 7.521921], [7.802701, 3.938967, 7.492475], [4.805882, -0.109802, 7.556592], [6.833302, -1.594781, 7.521921], [3.796293, 7.010098, 7.492475], [7.601622, 5.764137, 5.739593], [4.539323, 1.603797, 5.739593], [4.106166, 5.251628, 5.804272], [6.070472, 3.683967, 5.563], [3.092283, -0.376361, 5.739593]]}, "relaxed_by_dft_angstrom": {"symbols": ["Cu", "Cu", "Cu", "Cu", "Cu", "Cu", "Cu", "Cu", "Cu", "Cu", "Cu", "Cu", "Cu", "Cu", "Cu", "Cu", "Cu", "Cu", "Cu", "Cu", "Cu", "Y", "Cu", "Cu", "Cu", "Cu", "Cu", "Cu", "Cu", "Cu", "Cu", "Cu", "Cu", "Cu", "Cu", "Cu", "Cu", "Cu", "Cu", "Cu", "Cu", "Cu", "Cu", "Cu", "Cu", "Cu", "Cu", "Cu", "Cu", "Cu", "Cu", "Cu", "Cu", "Cu", "Cu", "Cu", "Cu", "Cu", "Cu", "Cu", "Cu", "Cu", "Cu", "Cu", "Cu", "Cu", "Cu", "Cu", "Cu", "Cu", "Cu", "Cu", "Cu", "Cu", "Cu", "Cu", "Cu", "Cu", "Cu", "Cu", "Cu", "Cu", "Cu", "Cu", "Cu", "Cu", "Cu", "Cu", "Cu", "Cu", "Cu", "Cu", "Cu", "Cu", "Cu", "Cu", "Cu", "Cu", "Cu", "Cu"], "cell": [[7.587539, -2.52918, 0.0], [2.52918, 7.587539, 0.0], [0.0, 0.0, 18.470154]], "positions": [[7.263708, 2.408107, 14.930213], [2.287973, 2.348024, 14.930213], [2.276703, 4.948557, 14.718014], [9.852972, 5.019911, 14.930213], [7.415391, -0.097136, 14.918385], [8.620807, 3.66709, 16.654779], [3.520138, 3.700845, 16.654779], [6.050344, 1.127435, 16.626016], [1.012113, 1.154788, 16.712433], [8.616529, 1.175943, 16.654779], [9.854025, 4.962529, -0.046523], [7.29701, -0.107088, -0.056149], [7.32109, 2.40916, -0.046523], [2.28692, 2.405405, -0.046523], [2.276703, 4.948557, -0.014176], [1.012113, 1.154788, 1.696172], [8.558002, 1.137296, 1.686221], [8.582161, 3.725617, 1.686221], [3.558784, 3.642317, 1.686221], [6.012724, 1.157056, 1.795413], [2.224737, 2.115157, 3.596569], [2.276703, 4.948557, 3.784594], [4.608589, 2.515851, 3.573832], [7.431536, 0.087491, 3.573832], [7.030842, 2.471343, 3.596569], [8.148114, 2.109523, 12.790245], [2.586558, 3.23243, 12.790245], [9.554387, 4.135505, 12.790245], [6.525623, 0.196289, 12.782023], [1.012113, 1.154788, 13.006419], [2.276703, 4.948557, 10.993597], [4.321153, 3.440123, 11.066195], [6.321808, 1.948209, 11.07446], [8.355808, 0.374927, 11.066195], [7.819791, 3.927811, 11.066195], [6.59153, 0.159846, 9.30319], [1.012113, 1.154788, 9.284659], [8.090268, 2.16062, 9.265358], [2.53546, 3.174583, 9.265358], [9.605485, 4.193352, 9.265358], [8.346405, 0.359026, 7.495744], [2.78135, 1.372205, 7.529776], [2.276703, 4.948557, 7.481255], [4.337054, 3.430721, 7.495744], [6.287889, 1.91473, 7.529776], [2.585558, 3.105895, 5.808885], [9.555387, 4.262039, 5.808885], [6.519391, 0.147899, 5.744702], [1.012113, 1.154788, 5.577247], [8.02158, 2.110522, 5.808885], [2.196374, -0.122468, 14.918385], [7.347729, 4.868228, 14.918385], [4.805882, -0.109802, 14.696079], [4.793216, 2.499706, 14.918385], [4.877236, 4.959827, 14.930213], [3.568645, 1.134659, 16.626016], [6.04312, -1.354263, 16.626016], [3.524415, 6.191992, 16.654779], [6.070472, 3.683967, 16.712433], [6.090601, 6.2405, 16.626016], [4.803169, 2.381325, -0.056149], [4.819855, 4.958774, -0.046523], [2.314755, -0.112516, -0.056149], [7.337776, 4.98661, -0.056149], [4.805882, -0.109802, -0.024453], [6.070472, 3.683967, 1.696172], [6.128221, 6.210879, 1.795413], [3.539025, 1.097039, 1.795413], [6.07274, -1.316644, 1.795413], [3.582943, 6.230638, 1.686221], [7.532355, 4.852083, 3.573832], [4.805882, -0.109802, 3.77801], [9.916208, 5.252777, 3.596569], [5.110103, 4.896592, 3.596569], [2.180229, -0.307095, 3.573832], [3.086142, -0.415894, 12.782023], [7.641154, 5.757996, 12.782023], [4.499791, 1.609939, 12.782023], [3.992831, 5.258412, 12.790245], [6.070472, 3.683967, 13.006419], [4.805882, -0.109802, 10.998439], [6.863893, -1.625727, 11.07446], [3.785137, 6.993008, 11.066195], [5.819137, 5.419726, 11.07446], [2.747871, 1.406123, 11.07446], [4.050677, 5.207314, 9.265358], [6.070472, 3.683967, 9.284659], [3.020235, -0.37945, 9.30319], [7.60471, 5.692089, 9.30319], [4.536234, 1.675845, 9.30319], [5.853056, 5.453204, 7.529776], [7.803891, 3.937214, 7.495744], [4.805882, -0.109802, 7.565411], [6.830415, -1.591809, 7.529776], [3.794539, 7.008908, 7.495744], [7.592763, 5.764228, 5.744702], [4.548182, 1.603707, 5.744702], [4.119365, 5.257412, 5.808885], [6.070472, 3.683967, 5.577247], [3.092374, -0.367503, 5.744702]]}}, {"cell": "Σ5(100) twist boundary with one Y", "site": "in place of one Cu, 0.6 Å from site 3, with like sites only 2.49 Å apart, 13 neighbours at 2.65–3.11 Å and the next at 3.44", "energy_from_the_grain_eV": -1.334, "k_mesh": [4, 4, 2], "energy_eV": -660345.5563895161, "stress_GPa": [[-0.7716, 0.2151, 0.2322], [0.2151, -0.5569, -0.2007], [0.2322, -0.2007, -1.295]], "total_site_moment_bohr_magnetons": 0.0, "start_made_by": "relaxation in the learned potential PET-OMat", "start_angstrom": {"symbols": ["Cu", "Cu", "Cu", "Cu", "Cu", "Cu", "Cu", "Cu", "Cu", "Cu", "Cu", "Cu", "Cu", "Cu", "Cu", "Cu", "Cu", "Cu", "Cu", "Cu", "Cu", "Cu", "Cu", "Cu", "Cu", "Cu", "Cu", "Cu", "Cu", "Cu", "Cu", "Cu", "Cu", "Cu", "Cu", "Cu", "Cu", "Cu", "Cu", "Cu", "Cu", "Cu", "Cu", "Cu", "Cu", "Cu", "Cu", "Cu", "Cu", "Cu", "Cu", "Cu", "Cu", "Cu", "Cu", "Y", "Cu", "Cu", "Cu", "Cu", "Cu", "Cu", "Cu", "Cu", "Cu", "Cu", "Cu", "Cu", "Cu", "Cu", "Cu", "Cu", "Cu", "Cu", "Cu", "Cu", "Cu", "Cu", "Cu", "Cu", "Cu", "Cu", "Cu", "Cu", "Cu", "Cu", "Cu", "Cu", "Cu", "Cu", "Cu", "Cu", "Cu", "Cu", "Cu", "Cu", "Cu", "Cu", "Cu", "Cu"], "cell": [[7.587539, -2.52918, 0.0], [2.52918, 7.587539, 0.0], [0.0, 0.0, 18.470154]], "positions": [[6.153936, 1.945597, 14.585162], [1.947118, 2.806276, 14.810084], [2.404516, 5.195396, 14.829432], [9.577223, 5.218722, 14.933959], [7.298155, -0.027733, 15.06243], [8.541842, 3.808993, 16.797739], [3.49066, 3.946079, 16.752217], [6.177512, 1.170439, 16.875086], [0.851843, 1.271809, 16.763311], [8.605194, 1.343894, 16.745421], [9.757341, 5.062457, 0.116564], [7.303174, -0.022506, 0.139078], [7.287596, 2.532461, 0.087822], [2.243794, 2.515736, 0.028969], [2.211721, 5.062237, 0.110446], [0.96832, 1.229592, 1.813189], [8.564513, 1.276899, 1.873906], [8.551319, 3.763026, 1.89816], [3.467281, 3.774639, 1.861952], [5.985431, 1.23492, 1.868775], [2.210934, 2.433899, 3.572387], [2.257271, 4.995793, 3.813291], [4.706282, 2.580287, 3.639563], [7.360169, -0.005049, 3.577142], [7.20836, 2.490821, 3.609658], [8.200887, 1.967168, 12.94239], [2.678244, 3.165367, 12.660966], [9.699269, 4.084087, 12.810064], [6.588364, 0.065423, 12.775687], [1.08497, 1.173971, 13.025359], [2.34752, 4.901434, 10.996099], [4.392184, 3.364106, 10.977822], [6.396411, 1.821249, 11.037854], [8.41213, 0.313715, 11.056422], [7.923634, 3.816387, 11.040545], [6.656739, 0.069388, 9.255078], [1.08367, 1.092331, 9.259089], [8.155651, 2.084409, 9.249011], [2.595692, 3.097457, 9.256874], [9.682533, 4.136117, 9.25389], [8.420604, 0.308485, 7.458992], [2.823219, 1.337996, 7.451013], [2.333205, 4.880429, 7.529518], [4.397499, 3.366559, 7.486327], [6.395402, 1.878001, 7.462084], [2.673418, 3.167331, 5.734659], [9.647224, 4.081229, 5.748885], [6.578125, 0.121711, 5.761524], [1.055377, 1.143729, 5.524043], [8.199776, 2.036515, 5.704367], [1.727137, -0.561513, 14.693707], [7.756587, 3.736314, 14.5527], [4.996894, -0.480932, 14.592999], [4.292766, 3.496426, 14.518661], [5.92041, 5.287906, 14.534929], [3.568665, 1.205437, 16.136685], [5.859954, -1.281362, 16.777964], [3.41743, 6.393533, 16.820177], [6.001182, 3.621033, 16.526024], [5.902542, 6.127186, 16.752318], [4.756584, 2.518063, 0.017197], [4.725697, 5.030193, 0.104136], [2.217406, -0.011109, 0.0521], [7.229548, 5.016835, 0.076202], [4.721093, -0.024705, 0.073757], [5.996099, 3.757503, 1.828742], [6.01345, 6.329455, 1.859766], [3.50956, 1.238836, 1.849166], [5.982043, -1.270584, 1.885522], [3.451215, 6.287008, 1.898097], [7.253953, 4.971409, 3.580572], [4.788207, -0.047984, 3.803269], [9.77475, 5.115116, 3.640694], [4.819512, 5.053806, 3.589112], [2.171522, -0.029942, 3.599724], [3.172951, -0.437855, 12.808178], [7.704349, 5.547797, 12.77305], [4.540718, 1.560522, 12.8506], [4.116306, 5.209866, 12.790507], [6.101279, 3.57905, 12.740191], [4.874458, -0.190322, 11.009721], [6.925624, -1.704558, 11.055191], [3.869656, 6.947187, 11.061129], [5.894427, 5.385563, 11.017974], [2.839425, 1.323609, 11.042728], [4.126308, 5.154288, 9.246131], [6.158577, 3.610589, 9.260176], [3.093911, -0.42908, 9.254803], [7.669121, 5.621726, 9.26038], [4.6202, 1.589086, 9.248505], [5.895672, 5.367949, 7.467839], [7.885099, 3.865445, 7.451369], [4.863879, -0.183429, 7.528691], [6.926643, -1.6913, 7.473731], [3.866859, 6.944881, 7.4594], [7.731313, 5.696298, 5.735495], [4.585901, 1.551797, 5.752794], [4.050209, 5.177392, 5.774922], [6.109026, 3.672171, 5.533668], [3.142738, -0.496411, 5.702319]]}, "relaxed_by_dft_angstrom": {"symbols": ["Cu", "Cu", "Cu", "Cu", "Cu", "Cu", "Cu", "Cu", "Cu", "Cu", "Cu", "Cu", "Cu", "Cu", "Cu", "Cu", "Cu", "Cu", "Cu", "Cu", "Cu", "Cu", "Cu", "Cu", "Cu", "Cu", "Cu", "Cu", "Cu", "Cu", "Cu", "Cu", "Cu", "Cu", "Cu", "Cu", "Cu", "Cu", "Cu", "Cu", "Cu", "Cu", "Cu", "Cu", "Cu", "Cu", "Cu", "Cu", "Cu", "Cu", "Cu", "Cu", "Cu", "Cu", "Cu", "Y", "Cu", "Cu", "Cu", "Cu", "Cu", "Cu", "Cu", "Cu", "Cu", "Cu", "Cu", "Cu", "Cu", "Cu", "Cu", "Cu", "Cu", "Cu", "Cu", "Cu", "Cu", "Cu", "Cu", "Cu", "Cu", "Cu", "Cu", "Cu", "Cu", "Cu", "Cu", "Cu", "Cu", "Cu", "Cu", "Cu", "Cu", "Cu", "Cu", "Cu", "Cu", "Cu", "Cu", "Cu"], "cell": [[7.587539, -2.52918, 0.0], [2.52918, 7.587539, 0.0], [0.0, 0.0, 18.470154]], "positions": [[6.160037, 1.940317, 14.574395], [1.93708, 2.835746, 14.809624], [2.395646, 5.198214, 14.83531], [9.567736, 5.222649, 14.948435], [7.304828, -0.028941, 15.070983], [8.542016, 3.800202, 16.797331], [3.49263, 3.952765, 16.750061], [6.183473, 1.167071, 16.871004], [0.835997, 1.275047, 16.785707], [8.611925, 1.331692, 16.769076], [9.753319, 5.057825, 0.119913], [7.297205, -0.018643, 0.146273], [7.286591, 2.53201, 0.089856], [2.248007, 2.516804, 0.036416], [2.215262, 5.065106, 0.114548], [0.969459, 1.228687, 1.809497], [8.565756, 1.275397, 1.873323], [8.549296, 3.761346, 1.901295], [3.471699, 3.77455, 1.864714], [5.984217, 1.239076, 1.872647], [2.211238, 2.436509, 3.572718], [2.255294, 4.9959, 3.814324], [4.707856, 2.578365, 3.645226], [7.360105, -0.006664, 3.575027], [7.212124, 2.49103, 3.610102], [8.199894, 1.987134, 12.920295], [2.680025, 3.167727, 12.663876], [9.702284, 4.091572, 12.817583], [6.594902, 0.071273, 12.777756], [1.092708, 1.178371, 13.021455], [2.349936, 4.904001, 10.992474], [4.390918, 3.366839, 10.975176], [6.394904, 1.82119, 11.032938], [8.413598, 0.317751, 11.051152], [7.927744, 3.81481, 11.036518], [6.656223, 0.069883, 9.251316], [1.084743, 1.094278, 9.256102], [8.155711, 2.084219, 9.246081], [2.595572, 3.097583, 9.256181], [9.683188, 4.138709, 9.252443], [8.420324, 0.309298, 7.456221], [2.822912, 1.337841, 7.450879], [2.331635, 4.880899, 7.529901], [4.395098, 3.367916, 7.489489], [6.392702, 1.876138, 7.465671], [2.671739, 3.166332, 5.734908], [9.646323, 4.084164, 5.747599], [6.578697, 0.123318, 5.759061], [1.054811, 1.141437, 5.520905], [8.196663, 2.039513, 5.707138], [1.68635, -0.598233, 14.659982], [7.751275, 3.743214, 14.549182], [5.020209, -0.498929, 14.580878], [4.299359, 3.500845, 14.513629], [5.922846, 5.29904, 14.52825], [3.55737, 1.188644, 16.110785], [5.851878, -1.281466, 16.787976], [3.421802, 6.4042, 16.820404], [5.99871, 3.610704, 16.521499], [5.90187, 6.104046, 16.758379], [4.759535, 2.515839, 0.013274], [4.724573, 5.02834, 0.107531], [2.217871, -0.019388, 0.059707], [7.231505, 5.011548, 0.082046], [4.722033, -0.026606, 0.080242], [5.994263, 3.757497, 1.834926], [6.017341, 6.324395, 1.862534], [3.509659, 1.240558, 1.852386], [5.984326, -1.272067, 1.887724], [3.454336, 6.286566, 1.903131], [7.257876, 4.971489, 3.584943], [4.785385, -0.045514, 3.802937], [9.78134, 5.111257, 3.637238], [4.821069, 5.055302, 3.594692], [2.180162, -0.025227, 3.596295], [3.176475, -0.436778, 12.812286], [7.703989, 5.543659, 12.761095], [4.546643, 1.563531, 12.840416], [4.115043, 5.208665, 12.781346], [6.099816, 3.582823, 12.733646], [4.876286, -0.191872, 11.009983], [6.9312, -1.699924, 11.055344], [3.86946, 6.950494, 11.059493], [5.893124, 5.388359, 11.014872], [2.838901, 1.324504, 11.045092], [4.125882, 5.158231, 9.245197], [6.159229, 3.611102, 9.260191], [3.093302, -0.427615, 9.254763], [7.672248, 5.620597, 9.263249], [4.61669, 1.588639, 9.251102], [5.896856, 5.369297, 7.471267], [7.886337, 3.866617, 7.450879], [4.862519, -0.184587, 7.529784], [6.926555, -1.689278, 7.47324], [3.865094, 6.944452, 7.459113], [7.729986, 5.698511, 5.736986], [4.584876, 1.551411, 5.757615], [4.049623, 5.176237, 5.777831], [6.108921, 3.669294, 5.538084], [3.138055, -0.497211, 5.703654]]}}], "run_times": ["r²SCAN equation of state in the DFT code (1 atoms): 16 s on 16 vCPUs (Intel Xeon).", "vibrations with the learned potential PET-OMat (108 atoms): 66 s on 16 vCPUs (Intel Xeon).", "search for sites, and vibrations, with the learned potential PET-OMat, 4 runs (88 to 108 atoms): 73 to 309 s each on 16 vCPUs (AMD EPYC).", "r²SCAN relaxation, 14 runs (88 to 108 atoms): 35 to 459 s each on 16 vCPUs (AMD EPYC, Intel Xeon).", "search for the boundary's structure with the learned potential PET-OMat, 3 runs (88 to 100 atoms): 44 to 54 s each on 16 vCPUs (Intel Xeon)."]}